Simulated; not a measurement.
{"material": "Zr in Co at 450 K", "family": "solutes at the grain boundaries of liners, plugs and other chip metals", "design": {"metal": "Co", "solute": "Zr", "kelvin": 450}, "subject": "A solute's segregation to high-angle grain boundaries of a metal", "method": "The DFT code: r²SCAN with PAW at 420 eV and Gaussian smearing of 0.2 eV, extrapolated to none, with spin where the host is Co, and a starting spin on solutes that may keep one. One solute lies in a crystal of 96 to 128 atoms, or at one of three high-angle boundaries in a periodic bicrystal of 80 to 112. The learned potential PET-OMat (or PET-MAD, for Ti, and for O and F in Co, Mo and W) picks up to four sites at each, and DFT relaxes them. The boundaries' widths, the harmonic vibrations and the thermal expansion come from such a potential. White and Coghlan's isotherm combines the sites. Each energy is corrected, from DFT's stress, for the strain that the cell would release if the grain could swell or the boundary widen. The boundary's stiffness is the potential's.", "check_against_measurements": {"summary": "No usable free energy of one solute was found measured in any of these metals, so the checks are on others. On fourteen pairs in Cu, Ni, Al, Pt and Nb, the change between two solutes was 0.28 eV off, against 0.46 for predicting no change, and on ten in Fe it was 0.55 against 0.35, mostly since P and S were 1.1 and 0.7 eV too strong, with nearly every large change in the right direction. The measured values were about 0.6 of ours, so the error grows with the strength. Four pairs in hcp metals were checked, which is too few for a verdict. Ca and Y in Mg (−0.37 and −0.25 eV) were near the −0.32 and −0.27 that we derived from single boundaries' profiles (Mouhib 2024, whose own value from the peak is about −0.16, and Robson 2016). Co and Cr in Zr were too strong by 1.2 and 0.5 eV, against tracer diffusion's −0.07 and 0 (Corvalán Moya 2007), and the cause is unchecked. In an as-grown Ru film, which needn't be at equilibrium, one impurity that segregates in our calculation wasn't enriched at the boundaries (Wang and co-workers). Nothing checks the deepest site or the added volume, and the clean boundaries' energies, which the reports print, failed a check against hot metals, by threefold in W and Mo.", "properties": {"free energy of segregation to the boundaries": {"bar": "unchecked", "least_change_taken_as_resolved": "0.7 eV"}}, "failed": {"a clean boundary's energy": "an error in a change of 0.60 in the logarithm, against a bar of 0.30 and 0.50 for predicting no change"}}, "limits": "Three ordered boundaries stand for a polycrystal's. The sites fill independently, so solutes neither attract nor repel one another, beyond their own images 5 to 10 Å away. Whether the solute would dissolve or precipitate isn't tested. A site is set aside if the boundary rebuilds around it and stays so without the solute. In the small cell one grain can slide about 1 Å towards a solute. Such sites are kept, and their number is rough. A solute with no preference comes out near −0.05 eV, since the sites that are counted can make several monolayers. The boundaries in Ti, hcp Co and Au include twins or other boundaries of low energy, since some that are more general rebuild in the potential. r²SCAN in the DFT code gives hcp Co a fault of −75 mJ/m², against a measured 27 (Korner 1983), and magnetises Pd, which is held nonmagnetic here. The causes are unchecked. A solute with spin starts from one state in each cell, and no lower one is sought. In test cells of non-magnetic metals, of which only Cu's had a grain boundary, other starts lowered none by more than 0.13 eV, except Co in Au (0.7 eV). At the twist boundaries of Ti and hcp Co, the k-mesh lacks some of the cell's symmetry along its long axis, which the DFT code may warn of. The effect wasn't measured.", "values": [{"property": "volume that one dissolved atom adds", "value": 10.293, "unit": "Å³"}, {"property": "free energy of segregation to the boundaries", "value": -1.234, "unit": "eV"}, {"property": "segregation energy at the deepest site that was calculated", "value": -1.815, "unit": "eV"}], "free_energy_of_segregation_eV_by_kelvin": {"400": -1.239, "500": -1.229, "600": -1.22, "700": -1.211, "800": -1.202, "900": -1.193}, "report": "Co is fcc here, with a = 3.514 Å and a bulk modulus of 210 GPa, and is ferromagnetic, with 1.95 µB an atom.\nIn the grain, Zr (in place of one Co, 12 neighbours at 2.60 Å and the next at 3.49, -0.3 µB) changes the volume by +10.29 Å³, or +95% of one Co atom's. The learned potential PET-OMat relaxed that cell, and r²SCAN relaxed it further.\nThe energy to move one Zr from the grain to each site, without vibrations, so that a negative one attracts it. The learned potential PET-OMat picked and first relaxed these sites, and r²SCAN in the DFT code relaxed them further wherever its forces asked for that. A site's number names a place in that clean boundary, and is the same for every solute in this metal. Its count can take in other sites that are nearly alike.\n  Σ5(210) tilt, clean 1.48 J/m² at 0 K:\n    -1.29 eV, counted as 14.5 sites/nm² (in place of one Co, 0.5 Å from site 2, 15 neighbours at 2.56–3.12 Å and the next at 3.34, -0.4 µB)\n    -1.19 eV, counted as 7.2 sites/nm² (in place of one Co, 0.0 Å from site 3, 12 neighbours at 2.69–2.72 Å and the next at 3.40, -0.4 µB)\n  Σ5(310) tilt, clean 1.42 J/m² at 0 K:\n    -1.81 eV, counted as 5.1 sites/nm² (in place of one Co, 0.1 Å from site 2, 14 neighbours at 2.64–2.86 Å and the next at 3.44, -0.4 µB)\n  Σ5(100) twist, clean 1.22 J/m² at 0 K:\n    -1.19 eV, counted as 6.5 sites/nm² (in place of one Co, with the grains slid, 12 neighbours at 2.66–2.79 Å and the next at 3.27, -0.4 µB)\n    Sites set aside, since the metal stayed rebuilt in the potential once the solute was gone: 1.\nTo the three boundaries together, at 450 K and a quarter of a monolayer, the free energy of segregation is -1.23 eV. It would be -1.24 without the vibrations and thermal expansion, which are the learned potential's, on the structures that it relaxed.", "cells": [{"cell": "clean grain", "dft_version": "0.2.0", "k_mesh": [6, 6, 6], "energy_eV": -554207.6411889852, "stress_GPa": [[0.1289, 0.0, -0.0], [0.0, 0.1289, 0.0], [-0.0, 0.0, 0.1289]], "total_site_moment_bohr_magnetons": 210.28, "start_made_by": "the ideal lattice", "start_angstrom": {"symbols": ["Co", "Co", "Co", "Co", "Co", "Co", "Co", "Co", "Co", "Co", "Co", "Co", "Co", "Co", "Co", "Co", "Co", "Co", "Co", "Co", "Co", "Co", "Co", "Co", "Co", "Co", "Co", "Co", "Co", "Co", "Co", "Co", "Co", "Co", "Co", "Co", "Co", "Co", "Co", "Co", "Co", "Co", "Co", "Co", "Co", "Co", "Co", "Co", "Co", "Co", "Co", "Co", "Co", "Co", "Co", "Co", "Co", "Co", "Co", "Co", "Co", "Co", "Co", "Co", "Co", "Co", "Co", "Co", "Co", "Co", "Co", "Co", "Co", "Co", "Co", "Co", "Co", "Co", "Co", "Co", "Co", "Co", "Co", "Co", "Co", "Co", "Co", "Co", "Co", "Co", "Co", "Co", "Co", "Co", "Co", "Co", "Co", "Co", "Co", "Co", "Co", "Co", "Co", "Co", "Co", "Co", "Co", "Co"], "cell": [[10.5414, 0.0, 0.0], [0.0, 10.5414, 0.0], [0.0, 0.0, 10.5414]], "positions": [[0.0, 0.0, 0.0], [0.0, 1.7569, 1.7569], [1.7569, 0.0, 1.7569], [1.7569, 1.7569, 0.0], [0.0, 0.0, 3.5138], [0.0, 1.7569, 5.2707], [1.7569, 0.0, 5.2707], [1.7569, 1.7569, 3.5138], [0.0, 0.0, 7.0276], [0.0, 1.7569, 8.7845], [1.7569, 0.0, 8.7845], [1.7569, 1.7569, 7.0276], [0.0, 3.5138, 0.0], [0.0, 5.2707, 1.7569], [1.7569, 3.5138, 1.7569], [1.7569, 5.2707, 0.0], [0.0, 3.5138, 3.5138], [0.0, 5.2707, 5.2707], [1.7569, 3.5138, 5.2707], [1.7569, 5.2707, 3.5138], [0.0, 3.5138, 7.0276], [0.0, 5.2707, 8.7845], [1.7569, 3.5138, 8.7845], [1.7569, 5.2707, 7.0276], [0.0, 7.0276, 0.0], [0.0, 8.7845, 1.7569], [1.7569, 7.0276, 1.7569], [1.7569, 8.7845, 0.0], [0.0, 7.0276, 3.5138], [0.0, 8.7845, 5.2707], [1.7569, 7.0276, 5.2707], [1.7569, 8.7845, 3.5138], [0.0, 7.0276, 7.0276], [0.0, 8.7845, 8.7845], [1.7569, 7.0276, 8.7845], [1.7569, 8.7845, 7.0276], [3.5138, 0.0, 0.0], [3.5138, 1.7569, 1.7569], [5.2707, 0.0, 1.7569], [5.2707, 1.7569, 0.0], [3.5138, 0.0, 3.5138], [3.5138, 1.7569, 5.2707], [5.2707, 0.0, 5.2707], [5.2707, 1.7569, 3.5138], [3.5138, 0.0, 7.0276], [3.5138, 1.7569, 8.7845], [5.2707, 0.0, 8.7845], [5.2707, 1.7569, 7.0276], [3.5138, 3.5138, 0.0], [3.5138, 5.2707, 1.7569], [5.2707, 3.5138, 1.7569], [5.2707, 5.2707, 0.0], [3.5138, 3.5138, 3.5138], [3.5138, 5.2707, 5.2707], [5.2707, 3.5138, 5.2707], [5.2707, 5.2707, 3.5138], [3.5138, 3.5138, 7.0276], [3.5138, 5.2707, 8.7845], [5.2707, 3.5138, 8.7845], [5.2707, 5.2707, 7.0276], [3.5138, 7.0276, 0.0], [3.5138, 8.7845, 1.7569], [5.2707, 7.0276, 1.7569], [5.2707, 8.7845, 0.0], [3.5138, 7.0276, 3.5138], [3.5138, 8.7845, 5.2707], [5.2707, 7.0276, 5.2707], [5.2707, 8.7845, 3.5138], [3.5138, 7.0276, 7.0276], [3.5138, 8.7845, 8.7845], [5.2707, 7.0276, 8.7845], [5.2707, 8.7845, 7.0276], [7.0276, 0.0, 0.0], [7.0276, 1.7569, 1.7569], [8.7845, 0.0, 1.7569], [8.7845, 1.7569, 0.0], [7.0276, 0.0, 3.5138], [7.0276, 1.7569, 5.2707], [8.7845, 0.0, 5.2707], [8.7845, 1.7569, 3.5138], [7.0276, 0.0, 7.0276], [7.0276, 1.7569, 8.7845], [8.7845, 0.0, 8.7845], [8.7845, 1.7569, 7.0276], [7.0276, 3.5138, 0.0], [7.0276, 5.2707, 1.7569], [8.7845, 3.5138, 1.7569], [8.7845, 5.2707, 0.0], [7.0276, 3.5138, 3.5138], [7.0276, 5.2707, 5.2707], [8.7845, 3.5138, 5.2707], [8.7845, 5.2707, 3.5138], [7.0276, 3.5138, 7.0276], [7.0276, 5.2707, 8.7845], [8.7845, 3.5138, 8.7845], [8.7845, 5.2707, 7.0276], [7.0276, 7.0276, 0.0], [7.0276, 8.7845, 1.7569], [8.7845, 7.0276, 1.7569], [8.7845, 8.7845, 0.0], [7.0276, 7.0276, 3.5138], [7.0276, 8.7845, 5.2707], [8.7845, 7.0276, 5.2707], [8.7845, 8.7845, 3.5138], [7.0276, 7.0276, 7.0276], [7.0276, 8.7845, 8.7845], [8.7845, 7.0276, 8.7845], [8.7845, 8.7845, 7.0276]]}, "relaxed_by_dft_angstrom": {"symbols": ["Co", "Co", "Co", "Co", "Co", "Co", "Co", "Co", "Co", "Co", "Co", "Co", "Co", "Co", "Co", "Co", "Co", "Co", "Co", "Co", "Co", "Co", "Co", "Co", "Co", "Co", "Co", "Co", "Co", "Co", "Co", "Co", "Co", "Co", "Co", "Co", "Co", "Co", "Co", "Co", "Co", "Co", "Co", "Co", "Co", "Co", "Co", "Co", "Co", "Co", "Co", "Co", "Co", "Co", "Co", "Co", "Co", "Co", "Co", "Co", "Co", "Co", "Co", "Co", "Co", "Co", "Co", "Co", "Co", "Co", "Co", "Co", "Co", "Co", "Co", "Co", "Co", "Co", "Co", "Co", "Co", "Co", "Co", "Co", "Co", "Co", "Co", "Co", "Co", "Co", "Co", "Co", "Co", "Co", "Co", "Co", "Co", "Co", "Co", "Co", "Co", "Co", "Co", "Co", "Co", "Co", "Co", "Co"], "cell": [[10.5414, 0.0, 0.0], [0.0, 10.5414, 0.0], [0.0, 0.0, 10.5414]], "positions": [[0.0, 0.0, 0.0], [0.0, 1.7569, 1.7569], [1.7569, 0.0, 1.7569], [1.7569, 1.7569, 0.0], [0.0, 0.0, 3.5138], [0.0, 1.7569, 5.2707], [1.7569, 0.0, 5.2707], [1.7569, 1.7569, 3.5138], [0.0, 0.0, 7.0276], [0.0, 1.7569, 8.7845], [1.7569, 0.0, 8.7845], [1.7569, 1.7569, 7.0276], [0.0, 3.5138, 0.0], [0.0, 5.2707, 1.7569], [1.7569, 3.5138, 1.7569], [1.7569, 5.2707, 0.0], [0.0, 3.5138, 3.5138], [0.0, 5.2707, 5.2707], [1.7569, 3.5138, 5.2707], [1.7569, 5.2707, 3.5138], [0.0, 3.5138, 7.0276], [0.0, 5.2707, 8.7845], [1.7569, 3.5138, 8.7845], [1.7569, 5.2707, 7.0276], [0.0, 7.0276, 0.0], [0.0, 8.7845, 1.7569], [1.7569, 7.0276, 1.7569], [1.7569, 8.7845, 0.0], [0.0, 7.0276, 3.5138], [0.0, 8.7845, 5.2707], [1.7569, 7.0276, 5.2707], [1.7569, 8.7845, 3.5138], [0.0, 7.0276, 7.0276], [0.0, 8.7845, 8.7845], [1.7569, 7.0276, 8.7845], [1.7569, 8.7845, 7.0276], [3.5138, 0.0, 0.0], [3.5138, 1.7569, 1.7569], [5.2707, 0.0, 1.7569], [5.2707, 1.7569, 0.0], [3.5138, 0.0, 3.5138], [3.5138, 1.7569, 5.2707], [5.2707, 0.0, 5.2707], [5.2707, 1.7569, 3.5138], [3.5138, 0.0, 7.0276], [3.5138, 1.7569, 8.7845], [5.2707, 0.0, 8.7845], [5.2707, 1.7569, 7.0276], [3.5138, 3.5138, 0.0], [3.5138, 5.2707, 1.7569], [5.2707, 3.5138, 1.7569], [5.2707, 5.2707, 0.0], [3.5138, 3.5138, 3.5138], [3.5138, 5.2707, 5.2707], [5.2707, 3.5138, 5.2707], [5.2707, 5.2707, 3.5138], [3.5138, 3.5138, 7.0276], [3.5138, 5.2707, 8.7845], [5.2707, 3.5138, 8.7845], [5.2707, 5.2707, 7.0276], [3.5138, 7.0276, 0.0], [3.5138, 8.7845, 1.7569], [5.2707, 7.0276, 1.7569], [5.2707, 8.7845, 0.0], [3.5138, 7.0276, 3.5138], [3.5138, 8.7845, 5.2707], [5.2707, 7.0276, 5.2707], [5.2707, 8.7845, 3.5138], [3.5138, 7.0276, 7.0276], [3.5138, 8.7845, 8.7845], [5.2707, 7.0276, 8.7845], [5.2707, 8.7845, 7.0276], [7.0276, 0.0, 0.0], [7.0276, 1.7569, 1.7569], [8.7845, 0.0, 1.7569], [8.7845, 1.7569, 0.0], [7.0276, 0.0, 3.5138], [7.0276, 1.7569, 5.2707], [8.7845, 0.0, 5.2707], [8.7845, 1.7569, 3.5138], [7.0276, 0.0, 7.0276], [7.0276, 1.7569, 8.7845], [8.7845, 0.0, 8.7845], [8.7845, 1.7569, 7.0276], [7.0276, 3.5138, 0.0], [7.0276, 5.2707, 1.7569], [8.7845, 3.5138, 1.7569], [8.7845, 5.2707, 0.0], [7.0276, 3.5138, 3.5138], [7.0276, 5.2707, 5.2707], [8.7845, 3.5138, 5.2707], [8.7845, 5.2707, 3.5138], [7.0276, 3.5138, 7.0276], [7.0276, 5.2707, 8.7845], [8.7845, 3.5138, 8.7845], [8.7845, 5.2707, 7.0276], [7.0276, 7.0276, 0.0], [7.0276, 8.7845, 1.7569], [8.7845, 7.0276, 1.7569], [8.7845, 8.7845, 0.0], [7.0276, 7.0276, 3.5138], [7.0276, 8.7845, 5.2707], [8.7845, 7.0276, 5.2707], [8.7845, 8.7845, 3.5138], [7.0276, 7.0276, 7.0276], [7.0276, 8.7845, 8.7845], [8.7845, 7.0276, 8.7845], [8.7845, 8.7845, 7.0276]]}}, {"cell": "grain with one Zr", "site": "in place of one Co, 12 neighbours at 2.60 Å and the next at 3.49, -0.3 µB", "energy_from_the_grain_eV": 0.0, "dft_version": "0.2.0", "k_mesh": [6, 6, 6], "energy_eV": -553270.4922084144, "stress_GPa": [[-1.7156, -0.0, -0.0], [-0.0, -1.7156, -0.0], [-0.0, -0.0, -1.7156]], "total_site_moment_bohr_magnetons": 206.77, "start_made_by": "relaxation in the learned potential PET-OMat", "start_angstrom": {"symbols": ["Zr", "Co", "Co", "Co", "Co", "Co", "Co", "Co", "Co", "Co", "Co", "Co", "Co", "Co", "Co", "Co", "Co", "Co", "Co", "Co", "Co", "Co", "Co", "Co", "Co", "Co", "Co", "Co", "Co", "Co", "Co", "Co", "Co", "Co", "Co", "Co", "Co", "Co", "Co", "Co", "Co", "Co", "Co", "Co", "Co", "Co", "Co", "Co", "Co", "Co", "Co", "Co", "Co", "Co", "Co", "Co", "Co", "Co", "Co", "Co", "Co", "Co", "Co", "Co", "Co", "Co", "Co", "Co", "Co", "Co", "Co", "Co", "Co", "Co", "Co", "Co", "Co", "Co", "Co", "Co", "Co", "Co", "Co", "Co", "Co", "Co", "Co", "Co", "Co", "Co", "Co", "Co", "Co", "Co", "Co", "Co", "Co", "Co", "Co", "Co", "Co", "Co", "Co", "Co", "Co", "Co", "Co", "Co"], "cell": [[10.5414, 0.0, 0.0], [0.0, 10.5414, 0.0], [0.0, 0.0, 10.5414]], "positions": [[0.001141, 0.002503, 0.005775], [0.001141, 1.849257, 1.852528], [1.847895, 0.002503, 1.852528], [1.847895, 1.849257, 0.005775], [0.001141, 0.002503, 3.480945], [0.001141, 1.754352, 5.276475], [1.75299, 0.002503, 5.276475], [1.770812, 1.772174, 3.533994], [0.001141, 0.002503, 7.072005], [0.001141, 1.849257, 8.700421], [1.847895, 0.002503, 8.700421], [1.770812, 1.772174, 7.018956], [0.001141, 3.477673, 0.005775], [0.001141, 5.273203, 1.757624], [1.770812, 3.530722, 1.775446], [1.75299, 5.273203, 0.005775], [0.001141, 3.539286, 3.542558], [0.001141, 5.273203, 5.276475], [1.765016, 3.525354, 5.276475], [1.765016, 5.273203, 3.528625], [0.001141, 3.539286, 7.010392], [0.001141, 5.273203, 8.795326], [1.770812, 3.530722, 8.777504], [1.765016, 5.273203, 7.024324], [0.001141, 7.068733, 0.005775], [0.001141, 8.69715, 1.852528], [1.770812, 7.015684, 1.775446], [1.847895, 8.69715, 0.005775], [0.001141, 7.00712, 3.542558], [0.001141, 8.792055, 5.276475], [1.765016, 7.021053, 5.276475], [1.770812, 8.774233, 3.533994], [0.001141, 7.00712, 7.010392], [0.001141, 8.69715, 8.700421], [1.770812, 7.015684, 8.777504], [1.770812, 8.774233, 7.018956], [3.476312, 0.002503, 0.005775], [3.529361, 1.772174, 1.775446], [5.271841, 0.002503, 1.757624], [5.271841, 1.754352, 0.005775], [3.537924, 0.002503, 3.542558], [3.523992, 1.766378, 5.276475], [5.271841, 0.002503, 5.276475], [5.271841, 1.766378, 3.528625], [3.537924, 0.002503, 7.010392], [3.529361, 1.772174, 8.777504], [5.271841, 0.002503, 8.795326], [5.271841, 1.766378, 7.024324], [3.537924, 3.539286, 0.005775], [3.523992, 5.273203, 1.76965], [5.271841, 3.525354, 1.76965], [5.271841, 5.273203, 0.005775], [3.521741, 3.523103, 3.526374], [3.51898, 5.273203, 5.276475], [5.271841, 3.520341, 5.276475], [5.271841, 5.273203, 3.523613], [3.521741, 3.523103, 7.026576], [3.523992, 5.273203, 8.7833], [5.271841, 3.525354, 8.7833], [5.271841, 5.273203, 7.029337], [3.537924, 7.00712, 0.005775], [3.529361, 8.774233, 1.775446], [5.271841, 7.021053, 1.76965], [5.271841, 8.792055, 0.005775], [3.521741, 7.023304, 3.526374], [3.523992, 8.780028, 5.276475], [5.271841, 7.026065, 5.276475], [5.271841, 8.780028, 3.528625], [3.521741, 7.023304, 7.026576], [3.529361, 8.774233, 8.777504], [5.271841, 7.021053, 8.7833], [5.271841, 8.780028, 7.024324], [7.067371, 0.002503, 0.005775], [7.014322, 1.772174, 1.775446], [8.695788, 0.002503, 1.852528], [8.695788, 1.849257, 0.005775], [7.005758, 0.002503, 3.542558], [7.019691, 1.766378, 5.276475], [8.790693, 0.002503, 5.276475], [8.772871, 1.772174, 3.533994], [7.005758, 0.002503, 7.010392], [7.014322, 1.772174, 8.777504], [8.695788, 0.002503, 8.700421], [8.772871, 1.772174, 7.018956], [7.005758, 3.539286, 0.005775], [7.019691, 5.273203, 1.76965], [8.772871, 3.530722, 1.775446], [8.790693, 5.273203, 0.005775], [7.021942, 3.523103, 3.526374], [7.024703, 5.273203, 5.276475], [8.778666, 3.525354, 5.276475], [8.778666, 5.273203, 3.528625], [7.021942, 3.523103, 7.026576], [7.019691, 5.273203, 8.7833], [8.772871, 3.530722, 8.777504], [8.778666, 5.273203, 7.024324], [7.005758, 7.00712, 0.005775], [7.014322, 8.774233, 1.775446], [8.772871, 7.015684, 1.775446], [8.695788, 8.69715, 0.005775], [7.021942, 7.023304, 3.526374], [7.019691, 8.780028, 5.276475], [8.778666, 7.021053, 5.276475], [8.772871, 8.774233, 3.533994], [7.021942, 7.023304, 7.026576], [7.014322, 8.774233, 8.777504], [8.772871, 7.015684, 8.777504], [8.772871, 8.774233, 7.018956]]}, "relaxed_by_dft_angstrom": {"symbols": ["Zr", "Co", "Co", "Co", "Co", "Co", "Co", "Co", "Co", "Co", "Co", "Co", "Co", "Co", "Co", "Co", "Co", "Co", "Co", "Co", "Co", "Co", "Co", "Co", "Co", "Co", "Co", "Co", "Co", "Co", "Co", "Co", "Co", "Co", "Co", "Co", "Co", "Co", "Co", "Co", "Co", "Co", "Co", "Co", "Co", "Co", "Co", "Co", "Co", "Co", "Co", "Co", "Co", "Co", "Co", "Co", "Co", "Co", "Co", "Co", "Co", "Co", "Co", "Co", "Co", "Co", "Co", "Co", "Co", "Co", "Co", "Co", "Co", "Co", "Co", "Co", "Co", "Co", "Co", "Co", "Co", "Co", "Co", "Co", "Co", "Co", "Co", "Co", "Co", "Co", "Co", "Co", "Co", "Co", "Co", "Co", "Co", "Co", "Co", "Co", "Co", "Co", "Co", "Co", "Co", "Co", "Co", "Co"], "cell": [[10.5414, 0.0, 0.0], [0.0, 10.5414, 0.0], [0.0, 0.0, 10.5414]], "positions": [[0.001141, 0.002503, 0.005775], [0.001141, 1.841718, 1.84499], [1.840356, 0.002503, 1.84499], [1.840356, 1.841718, 0.005775], [0.001141, 0.002503, 3.494999], [0.001141, 1.758257, 5.276475], [1.756895, 0.002503, 5.276475], [1.770854, 1.772216, 3.529959], [0.001141, 0.002503, 7.057951], [0.001141, 1.841718, 8.70796], [1.840356, 0.002503, 8.70796], [1.770854, 1.772216, 7.02299], [0.001141, 3.491727, 0.005775], [0.001141, 5.273203, 1.761529], [1.770854, 3.526688, 1.775488], [1.756895, 5.273203, 0.005775], [0.001141, 3.538962, 3.542234], [0.001141, 5.273203, 5.276475], [1.765297, 3.525433, 5.276475], [1.765297, 5.273203, 3.528704], [0.001141, 3.538962, 7.010716], [0.001141, 5.273203, 8.791421], [1.770854, 3.526688, 8.777462], [1.765297, 5.273203, 7.024246], [0.001141, 7.054679, 0.005775], [0.001141, 8.704688, 1.84499], [1.770854, 7.019719, 1.775488], [1.840356, 8.704688, 0.005775], [0.001141, 7.007445, 3.542234], [0.001141, 8.788149, 5.276475], [1.765297, 7.020974, 5.276475], [1.770854, 8.77419, 3.529959], [0.001141, 7.007445, 7.010716], [0.001141, 8.704688, 8.70796], [1.770854, 7.019719, 8.777462], [1.770854, 8.77419, 7.02299], [3.490365, 0.002503, 0.005775], [3.525326, 1.772216, 1.775488], [5.271841, 0.002503, 1.761529], [5.271841, 1.758257, 0.005775], [3.5376, 0.002503, 3.542234], [3.524071, 1.766659, 5.276475], [5.271841, 0.002503, 5.276475], [5.271841, 1.766659, 3.528704], [3.5376, 0.002503, 7.010716], [3.525326, 1.772216, 8.777462], [5.271841, 0.002503, 8.791421], [5.271841, 1.766659, 7.024246], [3.5376, 3.538962, 0.005775], [3.524071, 5.273203, 1.769931], [5.271841, 3.525433, 1.769931], [5.271841, 5.273203, 0.005775], [3.521695, 3.523057, 3.526329], [3.520325, 5.273203, 5.276475], [5.271841, 3.521687, 5.276475], [5.271841, 5.273203, 3.524959], [3.521695, 3.523057, 7.026621], [3.524071, 5.273203, 8.783019], [5.271841, 3.525433, 8.783019], [5.271841, 5.273203, 7.027991], [3.5376, 7.007445, 0.005775], [3.525326, 8.77419, 1.775488], [5.271841, 7.020974, 1.769931], [5.271841, 8.788149, 0.005775], [3.521695, 7.023349, 3.526329], [3.524071, 8.779747, 5.276475], [5.271841, 7.024719, 5.276475], [5.271841, 8.779747, 3.528704], [3.521695, 7.023349, 7.026621], [3.525326, 8.77419, 8.777462], [5.271841, 7.020974, 8.783019], [5.271841, 8.779747, 7.024246], [7.053317, 0.002503, 0.005775], [7.018357, 1.772216, 1.775488], [8.703327, 0.002503, 1.84499], [8.703327, 1.841718, 0.005775], [7.006083, 0.002503, 3.542234], [7.019612, 1.766659, 5.276475], [8.786787, 0.002503, 5.276475], [8.772828, 1.772216, 3.529959], [7.006083, 0.002503, 7.010716], [7.018357, 1.772216, 8.777462], [8.703327, 0.002503, 8.70796], [8.772828, 1.772216, 7.02299], [7.006083, 3.538962, 0.005775], [7.019612, 5.273203, 1.769931], [8.772828, 3.526688, 1.775488], [8.786787, 5.273203, 0.005775], [7.021987, 3.523057, 3.526329], [7.023357, 5.273203, 5.276475], [8.778385, 3.525433, 5.276475], [8.778385, 5.273203, 3.528704], [7.021987, 3.523057, 7.026621], [7.019612, 5.273203, 8.783019], [8.772828, 3.526688, 8.777462], [8.778385, 5.273203, 7.024246], [7.006083, 7.007445, 0.005775], [7.018357, 8.77419, 1.775488], [8.772828, 7.019719, 1.775488], [8.703327, 8.704688, 0.005775], [7.021987, 7.023349, 3.526329], [7.019612, 8.779747, 5.276475], [8.778385, 7.020974, 5.276475], [8.772828, 8.77419, 3.529959], [7.021987, 7.023349, 7.026621], [7.018357, 8.77419, 8.777462], [8.772828, 7.019719, 8.777462], [8.772828, 8.77419, 7.02299]]}}, {"cell": "clean Σ5(210) tilt boundary", "dft_version": "0.2.0", "k_mesh": [5, 4, 2], "energy_eV": -451566.4246210194, "stress_GPa": [[1.6314, -0.0106, 0.0351], [-0.0106, 3.216, 0.0229], [0.0351, 0.0229, 0.1059]], "total_site_moment_bohr_magnetons": 171.86, "start_made_by": "relaxation in the learned potential PET-OMat", "start_angstrom": {"symbols": ["Co", "Co", "Co", "Co", "Co", "Co", "Co", "Co", "Co", "Co", "Co", "Co", "Co", "Co", "Co", "Co", "Co", "Co", "Co", "Co", "Co", "Co", "Co", "Co", "Co", "Co", "Co", "Co", "Co", "Co", "Co", "Co", "Co", "Co", "Co", "Co", "Co", "Co", "Co", "Co", "Co", "Co", "Co", "Co", "Co", "Co", "Co", "Co", "Co", "Co", "Co", "Co", "Co", "Co", "Co", "Co", "Co", "Co", "Co", "Co", "Co", "Co", "Co", "Co", "Co", "Co", "Co", "Co", "Co", "Co", "Co", "Co", "Co", "Co", "Co", "Co", "Co", "Co", "Co", "Co", "Co", "Co", "Co", "Co", "Co", "Co", "Co", "Co"], "cell": [[7.0276, 0.0, 0.0], [0.0, 7.857096, -0.0], [-1.7569, -0.78571, 17.805987]], "positions": [[1.753147, 3.133728, 14.070207], [3.510207, 4.693011, 14.590036], [1.753363, 6.259583, 15.442981], [1.753302, 3.944539, 16.295298], [3.510115, 5.486709, 17.005949], [5.267083, -0.78548, 17.817278], [1.753352, 1.585137, 0.82262], [3.510165, 3.127307, 1.533271], [3.510104, 0.812263, 2.385587], [1.75326, 2.378835, 3.238532], [3.510319, 3.938118, 3.758361], [1.752694, 5.520577, 12.975297], [1.753119, 3.137698, 11.877654], [3.509909, 4.696283, 11.354159], [3.509965, 2.325697, 10.513047], [1.753144, 3.947771, 9.649158], [1.753283, 1.571649, 8.914284], [3.510322, 3.124075, 8.17941], [1.753502, 4.74615, 7.315522], [1.753558, 2.375563, 6.474409], [3.510348, 3.934149, 5.950914], [3.510773, 1.551269, 4.853271], [3.510047, 7.062276, 14.070207], [5.267107, 0.764463, 14.590036], [3.510263, 2.331036, 15.442981], [3.510202, 0.015991, 16.295298], [5.267015, 1.558161, 17.005949], [-0.003617, 3.143068, 17.817278], [3.510252, 5.513685, 0.82262], [5.267065, 7.055855, 1.533271], [5.267004, 4.740811, 2.385587], [3.51016, 6.307383, 3.238532], [5.267219, 0.00957, 3.758361], [3.509594, 1.59203, 12.975297], [3.510019, 7.066245, 11.877654], [5.266809, 0.767735, 11.354159], [5.266865, 6.254244, 10.513047], [3.510044, 0.019223, 9.649158], [3.510183, 5.500197, 8.914284], [5.267222, 7.052623, 8.17941], [3.510402, 0.817602, 7.315522], [3.510458, 6.304111, 6.474409], [5.267248, 0.005601, 5.950914], [5.267673, 5.479817, 4.853271], [5.266947, 3.133728, 14.070207], [-0.003593, 4.693011, 14.590036], [5.267163, 6.259583, 15.442981], [5.267102, 3.944539, 16.295298], [-0.003685, 5.486709, 17.005949], [1.753283, -0.78548, 17.817278], [5.267152, 1.585137, 0.82262], [-0.003635, 3.127307, 1.533271], [-0.003696, 0.812263, 2.385587], [5.26706, 2.378835, 3.238532], [-0.003481, 3.938118, 3.758361], [5.266494, 5.520577, 12.975297], [5.266919, 3.137698, 11.877654], [-0.003891, 4.696283, 11.354159], [-0.003835, 2.325697, 10.513047], [5.266944, 3.947771, 9.649158], [5.267083, 1.571649, 8.914284], [-0.003478, 3.124075, 8.17941], [5.267302, 4.74615, 7.315522], [5.267358, 2.375563, 6.474409], [-0.003452, 3.934149, 5.950914], [-0.003027, 1.551269, 4.853271], [-0.003753, 7.062276, 14.070207], [1.753307, 0.764463, 14.590036], [-0.003537, 2.331036, 15.442981], [-0.003598, 0.015991, 16.295298], [1.753215, 1.558161, 17.005949], [3.510183, 3.143068, 17.817278], [-0.003548, 5.513685, 0.82262], [1.753265, 7.055855, 1.533271], [1.753204, 4.740811, 2.385587], [-0.00364, 6.307383, 3.238532], [1.753419, 0.00957, 3.758361], [-0.004206, 1.59203, 12.975297], [-0.003781, 7.066245, 11.877654], [1.753009, 0.767735, 11.354159], [1.753065, 6.254244, 10.513047], [-0.003756, 0.019223, 9.649158], [-0.003617, 5.500197, 8.914284], [1.753422, 7.052623, 8.17941], [-0.003398, 0.817602, 7.315522], [-0.003342, 6.304111, 6.474409], [1.753448, 0.005601, 5.950914], [1.753873, 5.479817, 4.853271]]}, "relaxed_by_dft_angstrom": {"symbols": ["Co", "Co", "Co", "Co", "Co", "Co", "Co", "Co", "Co", "Co", "Co", "Co", "Co", "Co", "Co", "Co", "Co", "Co", "Co", "Co", "Co", "Co", "Co", "Co", "Co", "Co", "Co", "Co", "Co", "Co", "Co", "Co", "Co", "Co", "Co", "Co", "Co", "Co", "Co", "Co", "Co", "Co", "Co", "Co", "Co", "Co", "Co", "Co", "Co", "Co", "Co", "Co", "Co", "Co", "Co", "Co", "Co", "Co", "Co", "Co", "Co", "Co", "Co", "Co", "Co", "Co", "Co", "Co", "Co", "Co", "Co", "Co", "Co", "Co", "Co", "Co", "Co", "Co", "Co", "Co", "Co", "Co", "Co", "Co", "Co", "Co", "Co", "Co"], "cell": [[7.0276, 0.0, 0.0], [0.0, 7.857096, 0.0], [-1.7569, -0.78571, 17.805987]], "positions": [[1.753403, 3.126752, 14.063715], [3.510309, 4.68473, 14.605615], [1.753304, 6.254845, 15.459917], [1.75337, 3.94184, 16.287407], [3.510266, 5.491234, 17.007361], [5.267083, -0.78548, 17.817278], [1.753201, 1.580612, 0.821207], [3.510097, 3.130007, 1.541161], [3.510163, 0.817001, 2.368651], [1.753158, 2.387116, 3.222953], [3.510063, 3.945094, 3.764853], [1.753025, 5.52484, 12.976732], [1.752983, 3.131037, 11.879602], [3.509924, 4.687573, 11.351225], [3.509956, 2.321942, 10.498071], [1.753191, 3.946679, 9.653115], [1.753283, 1.571649, 8.914284], [3.510276, 3.125167, 8.175454], [1.753511, 4.749904, 7.330497], [1.753543, 2.384273, 6.477343], [3.510484, 3.940809, 5.948966], [3.510442, 1.547006, 4.851836], [3.510303, 7.0553, 14.063715], [5.267209, 0.756182, 14.605615], [3.510204, 2.326297, 15.459917], [3.51027, 0.013292, 16.287407], [5.267166, 1.562686, 17.007361], [-0.003617, 3.143068, 17.817278], [3.510101, 5.50916, 0.821207], [5.266997, 7.058555, 1.541161], [5.267063, 4.745549, 2.368651], [3.510058, 6.315664, 3.222953], [5.266963, 0.016546, 3.764853], [3.509925, 1.596292, 12.976732], [3.509883, 7.059585, 11.879602], [5.266824, 0.759025, 11.351225], [5.266856, 6.25049, 10.498071], [3.510091, 0.018131, 9.653115], [3.510183, 5.500197, 8.914284], [5.267176, 7.053715, 8.175454], [3.510411, 0.821356, 7.330497], [3.510443, 6.312821, 6.477343], [5.267384, 0.012261, 5.948966], [5.267342, 5.475554, 4.851836], [5.267203, 3.126752, 14.063715], [-0.003491, 4.68473, 14.605615], [5.267104, 6.254845, 15.459917], [5.26717, 3.94184, 16.287407], [-0.003534, 5.491234, 17.007361], [1.753283, -0.78548, 17.817278], [5.267001, 1.580612, 0.821207], [-0.003703, 3.130007, 1.541161], [-0.003637, 0.817001, 2.368651], [5.266958, 2.387116, 3.222953], [-0.003737, 3.945094, 3.764853], [5.266825, 5.52484, 12.976732], [5.266783, 3.131037, 11.879602], [-0.003876, 4.687573, 11.351225], [-0.003844, 2.321942, 10.498071], [5.266991, 3.946679, 9.653115], [5.267083, 1.571649, 8.914284], [-0.003524, 3.125167, 8.175454], [5.267311, 4.749904, 7.330497], [5.267343, 2.384273, 6.477343], [-0.003316, 3.940809, 5.948966], [-0.003358, 1.547006, 4.851836], [-0.003497, 7.0553, 14.063715], [1.753409, 0.756182, 14.605615], [-0.003596, 2.326297, 15.459917], [-0.00353, 0.013292, 16.287407], [1.753366, 1.562686, 17.007361], [3.510183, 3.143068, 17.817278], [-0.003699, 5.50916, 0.821207], [1.753197, 7.058555, 1.541161], [1.753263, 4.745549, 2.368651], [-0.003742, 6.315664, 3.222953], [1.753163, 0.016546, 3.764853], [-0.003875, 1.596292, 12.976732], [-0.003917, 7.059585, 11.879602], [1.753024, 0.759025, 11.351225], [1.753056, 6.25049, 10.498071], [-0.003709, 0.018131, 9.653115], [-0.003617, 5.500197, 8.914284], [1.753376, 7.053715, 8.175454], [-0.003389, 0.821356, 7.330497], [-0.003357, 6.312821, 6.477343], [1.753584, 0.012261, 5.948966], [1.753542, 5.475554, 4.851836]]}}, {"cell": "Σ5(210) tilt boundary with one Zr", "site": "in place of one Co, 0.5 Å from site 2, 15 neighbours at 2.56–3.12 Å and the next at 3.34, -0.4 µB", "energy_from_the_grain_eV": -1.287, "dft_version": "0.2.0", "k_mesh": [5, 4, 2], "energy_eV": -450630.58297295455, "stress_GPa": [[-0.3131, -0.0042, 0.0215], [-0.0042, 1.143, 0.3339], [0.0215, 0.3339, -1.6668]], "total_site_moment_bohr_magnetons": 167.99, "start_made_by": "relaxation in the learned potential PET-OMat", "start_angstrom": {"symbols": ["Co", "Co", "Co", "Co", "Co", "Co", "Co", "Co", "Co", "Co", "Co", "Co", "Co", "Co", "Co", "Co", "Co", "Co", "Co", "Co", "Co", "Co", "Co", "Zr", "Co", "Co", "Co", "Co", "Co", "Co", "Co", "Co", "Co", "Co", "Co", "Co", "Co", "Co", "Co", "Co", "Co", "Co", "Co", "Co", "Co", "Co", "Co", "Co", "Co", "Co", "Co", "Co", "Co", "Co", "Co", "Co", "Co", "Co", "Co", "Co", "Co", "Co", "Co", "Co", "Co", "Co", "Co", "Co", "Co", "Co", "Co", "Co", "Co", "Co", "Co", "Co", "Co", "Co", "Co", "Co", "Co", "Co", "Co", "Co", "Co", "Co", "Co", "Co"], "cell": [[7.0276, 0.0, 0.0], [0.0, 7.857096, 0.0], [-1.7569, -0.78571, 17.805987]], "positions": [[1.752693, 3.148831, 14.07559], [3.49026, 4.642796, 14.685204], [1.752715, 6.162957, 15.668505], [1.753184, 3.860327, 16.345348], [3.537952, 5.437574, 17.069059], [5.266854, -0.825416, 17.828389], [1.750595, 1.536562, 0.848384], [3.509779, 3.089856, 1.572968], [3.508817, 0.791773, 2.407043], [1.749494, 2.363176, 3.239232], [3.510163, 3.921972, 3.78068], [1.752124, 5.418422, 12.949965], [1.752404, 3.236643, 11.815037], [3.564422, 4.743051, 11.352553], [3.512291, 2.386115, 10.44384], [1.753412, 4.002679, 9.617467], [1.753086, 1.629254, 8.865278], [3.512844, 3.179454, 8.151199], [1.752158, 4.804261, 7.31907], [1.752182, 2.437953, 6.435417], [3.51443, 3.994525, 5.952451], [3.511293, 1.556073, 4.856486], [3.275791, 6.900632, 14.082136], [5.266169, 0.617243, 14.152707], [3.504579, 2.319486, 15.501975], [3.504919, -0.043888, 16.310643], [5.266972, 1.511149, 17.03489], [-0.003333, 3.0882, 17.861464], [3.509822, 5.46956, 0.856688], [5.273819, 7.024023, 1.576562], [5.264303, 4.716348, 2.397379], [3.509416, 6.29415, 3.240259], [5.268023, -0.003328, 3.784869], [3.277598, 1.70448, 12.87258], [3.517408, 7.149884, 11.910186], [5.266628, 0.828047, 11.268006], [5.266447, 6.315686, 10.502665], [3.518737, 0.057059, 9.634442], [3.515072, 5.546966, 8.915448], [5.267775, 7.095188, 8.168063], [3.511019, 0.872279, 7.323771], [3.512185, 6.358778, 6.474512], [5.266453, 0.056821, 5.95858], [5.264033, 5.487482, 4.863884], [5.268318, 3.263307, 14.080529], [0.016499, 4.643943, 14.687605], [5.266978, 6.153052, 15.486089], [5.267126, 3.871884, 16.354658], [-0.03139, 5.437957, 17.070531], [1.753354, -0.819883, 17.880805], [5.269469, 1.536046, 0.848626], [-0.00372, 3.085316, 1.557732], [-0.002436, 0.783281, 2.390076], [5.270251, 2.363239, 3.237739], [-0.003645, 3.923194, 3.775825], [5.268017, 5.588222, 13.008554], [5.267935, 3.110954, 11.905923], [-0.059468, 4.74338, 11.349692], [-0.006036, 2.386358, 10.443023], [5.267003, 3.991486, 9.661306], [5.267199, 1.628421, 8.875764], [-0.006106, 3.179724, 8.149635], [5.268528, 4.797625, 7.33667], [5.267639, 2.433686, 6.444103], [-0.006976, 3.994958, 5.94778], [-0.003913, 1.552313, 4.854068], [0.231208, 6.902923, 14.082086], [1.754496, 0.770671, 14.716047], [0.001895, 2.318794, 15.501471], [0.001432, -0.043957, 16.311426], [1.753516, 1.507748, 17.055896], [3.509589, 3.088243, 17.861934], [-0.003975, 5.465979, 0.869312], [1.745943, 7.025041, 1.578687], [1.755786, 4.715646, 2.396055], [-0.003407, 6.293378, 3.253598], [1.752473, -0.003194, 3.790595], [0.227509, 1.704425, 12.872677], [-0.010357, 7.149269, 11.909919], [1.752985, 0.787671, 11.193822], [1.753256, 6.283754, 10.516196], [-0.012645, 0.05752, 9.634854], [-0.008317, 5.547406, 8.914955], [1.752993, 7.090599, 8.181819], [-0.003986, 0.871379, 7.323048], [-0.006103, 6.359038, 6.468378], [1.754847, 0.05318, 5.966779], [1.757092, 5.486395, 4.861032]]}, "relaxed_by_dft_angstrom": {"symbols": ["Co", "Co", "Co", "Co", "Co", "Co", "Co", "Co", "Co", "Co", "Co", "Co", "Co", "Co", "Co", "Co", "Co", "Co", "Co", "Co", "Co", "Co", "Co", "Zr", "Co", "Co", "Co", "Co", "Co", "Co", "Co", "Co", "Co", "Co", "Co", "Co", "Co", "Co", "Co", "Co", "Co", "Co", "Co", "Co", "Co", "Co", "Co", "Co", "Co", "Co", "Co", "Co", "Co", "Co", "Co", "Co", "Co", "Co", "Co", "Co", "Co", "Co", "Co", "Co", "Co", "Co", "Co", "Co", "Co", "Co", "Co", "Co", "Co", "Co", "Co", "Co", "Co", "Co", "Co", "Co", "Co", "Co", "Co", "Co", "Co", "Co", "Co", "Co"], "cell": [[7.0276, 0.0, 0.0], [0.0, 7.857096, 0.0], [-1.7569, -0.78571, 17.805987]], "positions": [[1.752964, 3.164296, 14.079441], [3.485034, 4.648924, 14.68376], [1.753223, 6.171034, 15.663209], [1.753444, 3.86279, 16.352047], [3.536556, 5.429498, 17.068198], [5.267056, -0.827648, 17.841279], [1.75295, 1.540063, 0.851536], [3.510572, 3.090568, 1.570296], [3.509677, 0.797987, 2.414773], [1.747073, 2.362775, 3.24216], [3.50822, 3.920113, 3.777187], [1.751606, 5.425929, 12.929378], [1.752751, 3.267285, 11.817378], [3.574193, 4.760437, 11.349152], [3.507272, 2.379568, 10.462392], [1.752925, 3.999514, 9.612601], [1.752846, 1.621773, 8.873898], [3.513237, 3.17067, 8.153872], [1.752982, 4.798453, 7.309587], [1.753512, 2.430303, 6.440526], [3.516887, 3.98637, 5.950401], [3.509911, 1.551758, 4.854674], [3.249344, 6.904093, 14.07104], [5.266364, 0.619653, 14.139442], [3.501654, 2.316844, 15.504627], [3.509475, -0.048738, 16.315411], [5.267196, 1.512181, 17.040908], [-0.002348, 3.089209, 17.865371], [3.510396, 5.47303, 0.853793], [5.27249, 7.024415, 1.575513], [5.266153, 4.717747, 2.405964], [3.508816, 6.296444, 3.260337], [5.269197, -0.004425, 3.782326], [3.269672, 1.715388, 12.867672], [3.538227, 7.163925, 11.904502], [5.266623, 0.831183, 11.259495], [5.266821, 6.316416, 10.480955], [3.513266, 0.049388, 9.628304], [3.51215, 5.539525, 8.907595], [5.26738, 7.091547, 8.162248], [3.510417, 0.865569, 7.324578], [3.513338, 6.353269, 6.463977], [5.266281, 0.05505, 5.955133], [5.265923, 5.481821, 4.857656], [5.268009, 3.26482, 14.090765], [0.022073, 4.649871, 14.684954], [5.267241, 6.147178, 15.481289], [5.26726, 3.872536, 16.357299], [-0.029841, 5.429532, 17.069175], [1.753194, -0.812745, 17.890105], [5.267513, 1.539842, 0.851864], [-0.004115, 3.087918, 1.56249], [-0.003174, 0.784468, 2.392024], [5.273071, 2.364223, 3.244936], [-0.001955, 3.922162, 3.779026], [5.267852, 5.597119, 13.011066], [5.26656, 3.114241, 11.921896], [-0.06815, 4.760362, 11.346972], [-0.001371, 2.379667, 10.463514], [5.266791, 3.982011, 9.654703], [5.267316, 1.620547, 8.885547], [-0.006976, 3.170336, 8.15441], [5.267526, 4.793326, 7.333582], [5.26703, 2.426868, 6.449304], [-0.010198, 3.985912, 5.950913], [-0.003204, 1.549129, 4.855744], [0.257346, 6.9063, 14.071533], [1.754152, 0.779214, 14.702163], [0.005345, 2.316363, 15.504095], [-0.002746, -0.048434, 16.315592], [1.753517, 1.504309, 17.054357], [3.509005, 3.089581, 17.865919], [-0.004022, 5.467878, 0.867759], [1.74766, 7.025668, 1.577318], [1.753975, 4.71745, 2.402327], [-0.002693, 6.293917, 3.260519], [1.750851, -0.003146, 3.787425], [0.236675, 1.713976, 12.868087], [-0.032191, 7.163807, 11.904444], [1.753238, 0.785512, 11.207789], [1.7531, 6.284301, 10.515132], [-0.007049, 0.049663, 9.628843], [-0.00579, 5.539789, 8.907111], [1.7529, 7.085655, 8.178069], [-0.003866, 0.865141, 7.323199], [-0.006326, 6.354817, 6.459904], [1.754232, 0.048397, 5.963314], [1.754353, 5.479983, 4.857123]]}}, {"cell": "Σ5(210) tilt boundary with one Zr", "site": "in place of one Co, 0.0 Å from site 3, 12 neighbours at 2.69–2.72 Å and the next at 3.40, -0.4 µB", "energy_from_the_grain_eV": -1.189, "dft_version": "0.2.0", "k_mesh": [5, 4, 2], "energy_eV": -450630.4392428282, "stress_GPa": [[-0.1637, -0.0049, 0.0235], [-0.0049, 1.5588, -0.0319], [0.0235, -0.0319, -2.518]], "total_site_moment_bohr_magnetons": 167.67, "start_made_by": "relaxation in the learned potential PET-OMat", "start_angstrom": {"symbols": ["Co", "Co", "Co", "Co", "Co", "Co", "Co", "Co", "Co", "Co", "Co", "Co", "Co", "Co", "Co", "Co", "Co", "Co", "Co", "Co", "Co", "Co", "Co", "Co", "Co", "Co", "Co", "Co", "Co", "Co", "Co", "Co", "Co", "Co", "Co", "Co", "Co", "Co", "Co", "Co", "Co", "Co", "Co", "Co", "Co", "Co", "Co", "Co", "Co", "Co", "Co", "Co", "Co", "Co", "Co", "Co", "Co", "Co", "Co", "Co", "Co", "Co", "Co", "Co", "Co", "Co", "Co", "Co", "Co", "Co", "Co", "Co", "Co", "Co", "Co", "Co", "Co", "Zr", "Co", "Co", "Co", "Co", "Co", "Co", "Co", "Co", "Co", "Co"], "cell": [[7.0276, 0.0, 0.0], [0.0, 7.857096, 0.0], [-1.7569, -0.78571, 17.805987]], "positions": [[1.878267, 3.158466, 14.089574], [3.510469, 4.730785, 14.735501], [1.747505, 6.23397, 15.483873], [1.746019, 3.934961, 16.338387], [3.510115, 5.48259, 17.065535], [5.280898, -0.794811, 17.844007], [1.752969, 1.57677, 0.850081], [3.510586, 3.13444, 1.584709], [3.508645, 0.824623, 2.38395], [1.75332, 2.398321, 3.247031], [3.509765, 3.964017, 3.777055], [1.815003, 5.505197, 12.981191], [1.878205, 3.165257, 11.865924], [3.509186, 4.73822, 11.228481], [3.510034, 2.317965, 10.39721], [1.746556, 3.946435, 9.616524], [1.748702, 1.586776, 8.842341], [3.510539, 3.137793, 8.131207], [1.748627, 4.76407, 7.314081], [1.754006, 2.40553, 6.422369], [3.510144, 3.972718, 5.941825], [3.508286, 1.552986, 4.842933], [3.511077, 7.064475, 14.077439], [5.206403, 0.741753, 14.783535], [3.509723, 2.318264, 15.575636], [3.50995, -0.021916, 16.357939], [5.272805, 1.563793, 17.081812], [-0.003551, 3.147704, 17.881061], [3.508009, 5.512762, 0.856402], [5.266563, 7.067331, 1.564195], [5.265378, 4.762293, 2.39755], [3.51002, 6.331893, 3.248321], [5.266891, 0.031473, 3.771205], [3.510245, 1.544586, 12.978446], [3.510597, 7.074014, 11.872857], [5.209016, 0.751338, 11.176112], [5.274107, 6.235097, 10.486488], [3.509883, -0.00705, 9.591017], [3.510379, 5.504373, 8.865659], [5.286624, 7.053387, 8.162619], [3.510332, 0.834077, 7.296963], [3.51026, 6.334362, 6.463513], [5.271768, 0.022445, 5.946241], [5.268858, 5.495016, 4.855692], [5.142276, 3.158037, 14.089765], [-0.004136, 4.593317, 14.529637], [5.272956, 6.233752, 15.484686], [5.274098, 3.934644, 16.338237], [-0.003703, 5.481237, 17.015635], [1.738816, -0.794822, 17.843673], [5.266686, 1.579418, 0.86308], [-0.004652, 3.133635, 1.582118], [-0.002243, 0.825072, 2.384942], [5.26641, 2.401019, 3.256355], [-0.00337, 3.964425, 3.769622], [5.204462, 5.505375, 12.981387], [5.141854, 3.16634, 11.86543], [-0.003942, 4.599436, 11.443573], [-0.003626, 2.375834, 10.383295], [5.273797, 3.946417, 9.616404], [5.271696, 1.58706, 8.841671], [-0.003903, 3.139067, 8.120343], [5.272119, 4.763703, 7.313322], [5.265755, 2.40549, 6.418555], [-0.00255, 3.967077, 5.932143], [-0.001066, 1.553697, 4.845683], [-0.003801, 6.965381, 14.083568], [1.814287, 0.741919, 14.782514], [-0.003501, 2.373112, 15.589509], [-0.003285, 0.0204, 16.279527], [1.747991, 1.564171, 17.082759], [3.509794, 3.146288, 17.87385], [-0.002068, 5.51228, 0.856903], [1.753092, 7.056007, 1.558202], [1.754611, 4.760148, 2.403042], [-0.004132, 6.332411, 3.246987], [1.753315, 0.028069, 3.769787], [-0.004358, 1.623391, 12.981876], [-0.003298, 6.973223, 11.869283], [1.810876, 0.751949, 11.177422], [1.746273, 6.236092, 10.485483], [-0.003657, 0.036872, 9.669981], [-0.003636, 5.497015, 8.923632], [1.73403, 7.053778, 8.162002], [-0.003377, 0.833764, 7.3095], [-0.004042, 6.322835, 6.474765], [1.749643, 0.022374, 5.945536], [1.752181, 5.4962, 4.858001]]}, "relaxed_by_dft_angstrom": {"symbols": ["Co", "Co", "Co", "Co", "Co", "Co", "Co", "Co", "Co", "Co", "Co", "Co", "Co", "Co", "Co", "Co", "Co", "Co", "Co", "Co", "Co", "Co", "Co", "Co", "Co", "Co", "Co", "Co", "Co", "Co", "Co", "Co", "Co", "Co", "Co", "Co", "Co", "Co", "Co", "Co", "Co", "Co", "Co", "Co", "Co", "Co", "Co", "Co", "Co", "Co", "Co", "Co", "Co", "Co", "Co", "Co", "Co", "Co", "Co", "Co", "Co", "Co", "Co", "Co", "Co", "Co", "Co", "Co", "Co", "Co", "Co", "Co", "Co", "Co", "Co", "Co", "Co", "Zr", "Co", "Co", "Co", "Co", "Co", "Co", "Co", "Co", "Co", "Co"], "cell": [[7.0276, 0.0, 0.0], [0.0, 7.857096, 0.0], [-1.7569, -0.78571, 17.805987]], "positions": [[1.884749, 3.160186, 14.09312], [3.510595, 4.739165, 14.727743], [1.748484, 6.237266, 15.49253], [1.745443, 3.929263, 16.337379], [3.510441, 5.472881, 17.058655], [5.276842, -0.797049, 17.853415], [1.752809, 1.578696, 0.856453], [3.510006, 3.136488, 1.582467], [3.508761, 0.827094, 2.393334], [1.754225, 2.402267, 3.256317], [3.509887, 3.963235, 3.774417], [1.811565, 5.510272, 12.982375], [1.884907, 3.168331, 11.865893], [3.510014, 4.749262, 11.235805], [3.510069, 2.323857, 10.39028], [1.744802, 3.938347, 9.616746], [1.750238, 1.582224, 8.836696], [3.510355, 3.134985, 8.124722], [1.750286, 4.762078, 7.310491], [1.753803, 2.408691, 6.422316], [3.509979, 3.971121, 5.937907], [3.508323, 1.55233, 4.843517], [3.510274, 7.068987, 14.083068], [5.208075, 0.739764, 14.785199], [3.510031, 2.324743, 15.579306], [3.51025, -0.025749, 16.370666], [5.271559, 1.559477, 17.084726], [-0.003439, 3.146637, 17.883292], [3.508197, 5.512533, 0.858183], [5.266618, 7.064756, 1.565331], [5.266281, 4.766365, 2.404901], [3.508793, 6.332828, 3.257248], [5.266452, 0.030762, 3.769743], [3.509733, 1.550722, 12.980815], [3.509862, 7.082922, 11.871775], [5.210977, 0.752149, 11.163572], [5.271872, 6.237728, 10.479809], [3.509917, -0.01209, 9.577697], [3.510017, 5.491892, 8.874073], [5.277294, 7.048992, 8.153818], [3.510614, 0.834304, 7.290798], [3.510338, 6.331627, 6.451183], [5.2722, 0.025685, 5.944374], [5.271093, 5.492984, 4.855429], [5.135789, 3.159759, 14.093657], [-0.003811, 4.609449, 14.566442], [5.271973, 6.23757, 15.493018], [5.275228, 3.928953, 16.337954], [-0.003635, 5.483342, 17.024888], [1.74346, -0.797217, 17.852902], [5.267264, 1.583744, 0.866547], [-0.003619, 3.13557, 1.581186], [-0.002506, 0.827534, 2.396045], [5.265786, 2.402955, 3.263523], [-0.003693, 3.961447, 3.770146], [5.208499, 5.510842, 12.982237], [5.134688, 3.16845, 11.866715], [-0.004253, 4.61415, 11.406221], [-0.004039, 2.365675, 10.394594], [5.275177, 3.938077, 9.617116], [5.270138, 1.582319, 8.83593], [-0.003703, 3.13694, 8.118467], [5.27017, 4.761653, 7.310487], [5.266929, 2.408143, 6.418763], [-0.003173, 3.967789, 5.933272], [-0.001679, 1.554898, 4.844449], [-0.00351, 6.976662, 14.087839], [1.81225, 0.739698, 14.785591], [-0.003159, 2.359763, 15.568255], [-0.003728, 0.009713, 16.301383], [1.748794, 1.559225, 17.085685], [3.509944, 3.145767, 17.879978], [-0.001723, 5.512385, 0.858642], [1.753405, 7.056431, 1.563242], [1.753884, 4.7626, 2.407029], [-0.002645, 6.333602, 3.254673], [1.753452, 0.029304, 3.770494], [-0.00372, 1.604269, 12.979095], [-0.00391, 6.985643, 11.861808], [1.809109, 0.751841, 11.164415], [1.748106, 6.237471, 10.480595], [-0.003503, 0.025167, 9.644423], [-0.003673, 5.498442, 8.913467], [1.742965, 7.048863, 8.154281], [-0.003693, 0.832822, 7.300187], [-0.003288, 6.324132, 6.463203], [1.748526, 0.026431, 5.945118], [1.749389, 5.494178, 4.856635]]}}, {"cell": "clean Σ5(310) tilt boundary", "dft_version": "0.2.0", "k_mesh": [5, 4, 2], "energy_eV": -492618.604804432, "stress_GPa": [[0.0488, 0.0481, -0.0132], [0.0481, 1.1617, 0.0395], [-0.0132, 0.0395, 0.5342]], "total_site_moment_bohr_magnetons": 187.54, "start_made_by": "relaxation in the learned potential PET-OMat", "start_angstrom": {"symbols": ["Co", "Co", "Co", "Co", "Co", "Co", "Co", "Co", "Co", "Co", "Co", "Co", "Co", "Co", "Co", "Co", "Co", "Co", "Co", "Co", "Co", "Co", "Co", "Co", "Co", "Co", "Co", "Co", "Co", "Co", "Co", "Co", "Co", "Co", "Co", "Co", "Co", "Co", "Co", "Co", "Co", "Co", "Co", "Co", "Co", "Co", "Co", "Co", "Co", "Co", "Co", "Co", "Co", "Co", "Co", "Co", "Co", "Co", "Co", "Co", "Co", "Co", "Co", "Co", "Co", "Co", "Co", "Co", "Co", "Co", "Co", "Co", "Co", "Co", "Co", "Co", "Co", "Co", "Co", "Co", "Co", "Co", "Co", "Co", "Co", "Co", "Co", "Co", "Co", "Co", "Co", "Co", "Co", "Co", "Co", "Co"], "cell": [[3.5138, 5.555806, 0.0], [-7.0276, 5.555806, 0.0], [0.0, 1.111161, 18.178242]], "positions": [[-2.636704, 10.810594, 14.196378], [-0.879789, 6.961, 14.578898], [-2.636742, 8.63243, 15.111154], [-4.393464, 4.709042, 15.663759], [-6.150515, 6.427801, 16.287619], [-0.879741, 8.071929, 16.793511], [-2.636578, 9.732866, 17.362056], [-4.393451, 5.840292, 17.896879], [-2.637217, 6.413641, 0.308053], [-0.88029, 8.076872, 0.842876], [-2.637127, 9.737809, 1.411421], [-0.880153, 5.826131, 1.917313], [-2.637203, 7.544891, 2.541173], [-0.880126, 9.177308, 3.093778], [-6.150879, 5.292933, 3.626034], [-0.880163, 6.999144, 4.008554], [-2.636998, 7.456499, 13.091003], [-0.879883, 9.191153, 13.092301], [-2.636728, 10.813626, 11.986656], [-0.880039, 6.962441, 11.600728], [-2.63668, 8.631593, 11.071899], [-4.393859, 4.705992, 10.527777], [-2.637061, 6.431985, 9.886999], [-0.880114, 8.075699, 9.394376], [-2.636754, 9.734039, 8.810556], [-4.393606, 5.821948, 8.317933], [-2.636809, 7.547941, 7.677155], [-0.880188, 9.178145, 7.133033], [-6.150629, 5.291491, 6.604204], [-0.88014, 6.996112, 6.218275], [-2.636985, 8.618585, 5.112631], [-4.39367, 4.797433, 5.113929], [0.877096, 5.254789, 14.196378], [-4.393589, 6.961, 14.578898], [0.877058, 3.076624, 15.111154], [-4.393464, 10.264847, 15.663759], [0.877085, 6.427801, 16.287619], [-4.393541, 8.071929, 16.793511], [0.877222, 4.177061, 17.362056], [2.634149, 5.840292, 17.896879], [-6.151017, 6.413641, 0.308053], [-4.39409, 8.076872, 0.842876], [0.876673, 4.182003, 1.411421], [-4.393953, 5.826131, 1.917313], [0.876597, 1.989085, 2.541173], [-4.393926, 9.177308, 3.093778], [0.876721, 5.292933, 3.626034], [-4.393963, 6.999144, 4.008554], [-6.150798, 7.456499, 13.091003], [-4.393683, 9.191153, 13.092301], [0.877072, 5.257821, 11.986656], [-4.393839, 6.962441, 11.600728], [0.87712, 3.075787, 11.071899], [-4.393859, 10.261798, 10.527777], [-6.150861, 6.431985, 9.886999], [-4.393914, 8.075699, 9.394376], [0.877046, 4.178233, 8.810556], [2.633994, 5.821948, 8.317933], [0.876991, 1.992135, 7.677155], [-4.393988, 9.178145, 7.133033], [0.876971, 5.291491, 6.604204], [-4.39394, 6.996112, 6.218275], [0.876815, 3.062779, 5.112631], [2.63393, 4.797433, 5.113929], [-2.636704, 5.254789, 14.196378], [2.634011, 6.961, 14.578898], [-2.636742, 3.076624, 15.111154], [-0.879664, 4.709042, 15.663759], [-2.636715, 6.427801, 16.287619], [-0.879741, 2.516124, 16.793511], [-2.636578, 4.177061, 17.362056], [-0.879651, 5.840292, 17.896879], [0.876583, 6.413641, 0.308053], [-0.88029, 2.521066, 0.842876], [-2.637127, 4.182003, 1.411421], [2.633647, 5.826131, 1.917313], [0.876597, 7.544891, 2.541173], [-0.880126, 3.621503, 3.093778], [-2.637079, 5.292933, 3.626034], [-0.880163, 1.443338, 4.008554], [0.876802, 7.456499, 13.091003], [-0.879883, 3.635347, 13.092301], [-2.636728, 5.257821, 11.986656], [2.633761, 6.962441, 11.600728], [-2.63668, 3.075787, 11.071899], [-0.880059, 4.705992, 10.527777], [0.876739, 6.431985, 9.886999], [-0.880114, 2.519893, 9.394376], [-2.636754, 4.178233, 8.810556], [-0.879806, 5.821948, 8.317933], [0.876991, 7.547941, 7.677155], [-0.880188, 3.62234, 7.133033], [-2.636829, 5.291491, 6.604204], [-0.88014, 1.440306, 6.218275], [-2.636985, 3.062779, 5.112631], [-0.87987, 4.797433, 5.113929]]}, "relaxed_by_dft_angstrom": {"symbols": ["Co", "Co", "Co", "Co", "Co", "Co", "Co", "Co", "Co", "Co", "Co", "Co", "Co", "Co", "Co", "Co", "Co", "Co", "Co", "Co", "Co", "Co", "Co", "Co", "Co", "Co", "Co", "Co", "Co", "Co", "Co", "Co", "Co", "Co", "Co", "Co", "Co", "Co", "Co", "Co", "Co", "Co", "Co", "Co", "Co", "Co", "Co", "Co", "Co", "Co", "Co", "Co", "Co", "Co", "Co", "Co", "Co", "Co", "Co", "Co", "Co", "Co", "Co", "Co", "Co", "Co", "Co", "Co", "Co", "Co", "Co", "Co", "Co", "Co", "Co", "Co", "Co", "Co", "Co", "Co", "Co", "Co", "Co", "Co", "Co", "Co", "Co", "Co", "Co", "Co", "Co", "Co", "Co", "Co", "Co", "Co"], "cell": [[3.5138, 5.555806, 0.0], [-7.0276, 5.555806, 0.0], [0.0, 1.111161, 18.178242]], "positions": [[-2.636446, 10.809522, 14.195969], [-0.879503, 6.940236, 14.581838], [-2.636291, 8.62345, 15.123669], [-4.393398, 4.700156, 15.673595], [-6.150312, 6.422511, 16.290955], [-0.879608, 8.066246, 16.784538], [-2.636683, 9.733011, 17.356532], [-4.393758, 5.841734, 17.901857], [-2.63691, 6.412199, 0.303075], [-0.880185, 8.076727, 0.8484], [-2.63726, 9.743492, 1.420394], [-0.880355, 5.831422, 1.913977], [-2.63727, 7.553777, 2.531337], [-0.880577, 9.186288, 3.081263], [-6.151165, 5.313697, 3.623094], [-0.880422, 7.000217, 4.008963], [-2.636435, 7.434305, 13.09108], [-0.879287, 9.23445, 13.08801], [-2.636367, 10.818494, 11.985196], [-0.879501, 6.948737, 11.59576], [-2.636293, 8.628003, 11.05985], [-4.393476, 4.69969, 10.51775], [-2.636699, 6.430099, 9.886192], [-0.87992, 8.073597, 9.393431], [-2.636948, 9.736141, 8.811501], [-4.393969, 5.823833, 8.31874], [-2.637192, 7.554242, 7.687182], [-0.880575, 9.181736, 7.145081], [-6.151167, 5.305195, 6.609172], [-0.8805, 6.991244, 6.219736], [-2.637581, 8.575288, 5.116922], [-4.394232, 4.819628, 5.113852], [0.877354, 5.253716, 14.195969], [-4.393303, 6.940236, 14.581838], [0.877509, 3.067644, 15.123669], [-4.393398, 10.255962, 15.673595], [0.877288, 6.422511, 16.290955], [-4.393408, 8.066246, 16.784538], [0.877117, 4.177205, 17.356532], [2.633842, 5.841734, 17.901857], [-6.15071, 6.412199, 0.303075], [-4.393985, 8.076727, 0.8484], [0.87654, 4.187686, 1.420394], [-4.394155, 5.831422, 1.913977], [0.87653, 1.997971, 2.531337], [-4.394377, 9.186288, 3.081263], [0.876435, 5.313697, 3.623094], [-4.394222, 7.000217, 4.008963], [-6.150235, 7.434305, 13.09108], [-4.393087, 9.23445, 13.08801], [0.877433, 5.262688, 11.985196], [-4.393301, 6.948737, 11.59576], [0.877507, 3.072197, 11.05985], [-4.393476, 10.255496, 10.51775], [-6.150499, 6.430099, 9.886192], [-4.39372, 8.073597, 9.393431], [0.876852, 4.180335, 8.811501], [2.633631, 5.823833, 8.31874], [0.876608, 1.998436, 7.687182], [-4.394375, 9.181736, 7.145081], [0.876433, 5.305195, 6.609172], [-4.3943, 6.991244, 6.219736], [0.876219, 3.019482, 5.116922], [2.633368, 4.819628, 5.113852], [-2.636446, 5.253716, 14.195969], [2.634297, 6.940236, 14.581838], [-2.636291, 3.067644, 15.123669], [-0.879598, 4.700156, 15.673595], [-2.636512, 6.422511, 16.290955], [-0.879608, 2.51044, 16.784538], [-2.636683, 4.177205, 17.356532], [-0.879958, 5.841734, 17.901857], [0.87689, 6.412199, 0.303075], [-0.880185, 2.520921, 0.8484], [-2.63726, 4.187686, 1.420394], [2.633445, 5.831422, 1.913977], [0.87653, 7.553777, 2.531337], [-0.880577, 3.630482, 3.081263], [-2.637365, 5.313697, 3.623094], [-0.880422, 1.444411, 4.008963], [0.877365, 7.434305, 13.09108], [-0.879287, 3.678644, 13.08801], [-2.636367, 5.262688, 11.985196], [2.634299, 6.948737, 11.59576], [-2.636293, 3.072197, 11.05985], [-0.879676, 4.69969, 10.51775], [0.877101, 6.430099, 9.886192], [-0.87992, 2.517791, 9.393431], [-2.636948, 4.180335, 8.811501], [-0.880169, 5.823833, 8.31874], [0.876608, 7.554242, 7.687182], [-0.880575, 3.62593, 7.145081], [-2.637367, 5.305195, 6.609172], [-0.8805, 1.435438, 6.219736], [-2.637581, 3.019482, 5.116922], [-0.880432, 4.819628, 5.113852]]}}, {"cell": "Σ5(310) tilt boundary with one Zr", "site": "in place of one Co, 0.1 Å from site 2, 14 neighbours at 2.64–2.86 Å and the next at 3.44, -0.4 µB", "energy_from_the_grain_eV": -1.815, "dft_version": "0.2.0", "k_mesh": [5, 4, 2], "energy_eV": -491683.28642277326, "stress_GPa": [[-1.4439, 0.0776, -0.0188], [0.0776, -0.5205, -0.0155], [-0.0188, -0.0155, -1.2806]], "total_site_moment_bohr_magnetons": 183.57, "start_made_by": "relaxation in the learned potential PET-OMat", "start_angstrom": {"symbols": ["Co", "Co", "Co", "Co", "Co", "Co", "Co", "Co", "Co", "Co", "Co", "Co", "Co", "Co", "Co", "Co", "Co", "Co", "Co", "Co", "Co", "Co", "Co", "Co", "Co", "Co", "Co", "Co", "Co", "Co", "Co", "Co", "Co", "Co", "Co", "Co", "Co", "Co", "Co", "Co", "Co", "Co", "Co", "Co", "Co", "Co", "Co", "Co", "Co", "Co", "Co", "Co", "Co", "Co", "Co", "Co", "Co", "Co", "Co", "Co", "Co", "Co", "Co", "Co", "Co", "Co", "Co", "Co", "Co", "Co", "Co", "Co", "Co", "Co", "Co", "Co", "Co", "Co", "Co", "Co", "Co", "Zr", "Co", "Co", "Co", "Co", "Co", "Co", "Co", "Co", "Co", "Co", "Co", "Co", "Co", "Co"], "cell": [[3.5138, 5.555806, 0.0], [-7.0276, 5.555806, 0.0], [0.0, 1.111161, 18.178242]], "positions": [[-2.616961, 10.780732, 14.207827], [-0.89397, 6.864573, 14.560262], [-2.616808, 8.599305, 15.151217], [-4.423229, 4.697421, 15.75079], [-6.140895, 6.42083, 16.327812], [-0.887042, 8.04601, 16.805286], [-2.633337, 9.726138, 17.406243], [-4.394451, 5.843778, 17.942868], [-2.635375, 6.410447, 0.336825], [-0.877971, 8.074304, 0.869231], [-2.636791, 9.751184, 1.443648], [-0.876953, 5.836175, 1.932691], [-2.635349, 7.563939, 2.544703], [-0.879497, 9.194718, 3.092156], [-6.150468, 5.326567, 3.635509], [-0.879132, 7.010327, 4.01122], [-2.668335, 7.457771, 13.095735], [-0.824805, 9.184979, 13.093623], [-2.616175, 10.790001, 11.984892], [-0.893531, 6.876738, 11.62462], [-2.616499, 8.604735, 11.041966], [-4.423603, 4.698072, 10.451774], [-2.640228, 6.428976, 9.851134], [-0.887891, 8.055625, 9.382748], [-2.632284, 9.734379, 8.771281], [-4.393356, 5.829091, 8.285846], [-2.634567, 7.55855, 7.658329], [-0.876466, 9.183888, 7.131811], [-6.152491, 5.317904, 6.591983], [-0.870365, 6.999654, 6.211794], [-2.636312, 8.584517, 5.117017], [-4.393628, 4.830116, 5.112752], [0.999887, 5.286693, 14.236231], [-4.414768, 6.970148, 14.641847], [0.920638, 3.076673, 15.186335], [-4.344776, 10.247547, 15.739135], [0.87403, 6.420792, 16.326098], [-4.384303, 8.065348, 16.83132], [0.881312, 4.183052, 17.382199], [2.637656, 5.851031, 17.929523], [-6.152925, 6.419653, 0.325118], [-4.3946, 8.083901, 0.876376], [0.879652, 4.194114, 1.440184], [-4.395711, 5.839473, 1.934186], [0.875854, 2.008618, 2.546342], [-4.392836, 9.195365, 3.093289], [0.875636, 5.324382, 3.632037], [-4.3922, 7.011965, 4.011011], [-6.137118, 7.37225, 13.094647], [-4.452969, 9.225241, 13.093288], [0.997565, 5.295774, 11.952776], [-4.413869, 6.979611, 11.54333], [0.919969, 3.082627, 11.007279], [-4.343232, 10.247366, 10.464402], [-6.14021, 6.431, 9.859275], [-4.383321, 8.076412, 9.355737], [0.881307, 4.190474, 8.796923], [2.637636, 5.836144, 8.302069], [0.873718, 2.010755, 7.676545], [-4.394495, 9.192034, 7.126536], [0.879278, 5.314639, 6.597454], [-4.399026, 7.004866, 6.211064], [0.876686, 3.028855, 5.113112], [2.632255, 4.832979, 5.109983], [-2.771316, 5.301096, 14.225623], [2.671667, 6.926466, 14.654467], [-2.697169, 3.051911, 15.166469], [-0.891451, 4.734149, 15.746006], [-2.640778, 6.417825, 16.334353], [-0.87995, 2.525246, 16.790282], [-2.642262, 4.174588, 17.381367], [-0.880994, 5.840831, 17.937454], [0.880578, 6.415551, 0.323992], [-0.879802, 2.523823, 0.865906], [-2.63778, 4.190287, 1.441567], [2.634244, 5.838426, 1.932301], [0.877485, 7.561705, 2.543936], [-0.879814, 3.638935, 3.089383], [-2.636078, 5.32458, 3.632894], [-0.88059, 1.456565, 4.012393], [0.894722, 7.375071, 13.095258], [-0.87906, 3.855821, 13.095359], [-2.768029, 5.31126, 11.962936], [2.6706, 6.936297, 11.531355], [-2.695915, 3.058106, 11.026989], [-0.891976, 4.734802, 10.458143], [0.872823, 6.431441, 9.860804], [-0.880298, 2.536243, 9.39775], [-2.642248, 4.182987, 8.796236], [-0.881675, 5.825288, 8.291152], [0.881015, 7.563035, 7.678415], [-0.880016, 3.6332, 7.137387], [-2.637502, 5.313317, 6.592385], [-0.880731, 1.446699, 6.214476], [-2.636086, 3.028297, 5.11337], [-0.8786, 4.827745, 5.113863]]}, "relaxed_by_dft_angstrom": {"symbols": ["Co", "Co", "Co", "Co", "Co", "Co", "Co", "Co", "Co", "Co", "Co", "Co", "Co", "Co", "Co", "Co", "Co", "Co", "Co", "Co", "Co", "Co", "Co", "Co", "Co", "Co", "Co", "Co", "Co", "Co", "Co", "Co", "Co", "Co", "Co", "Co", "Co", "Co", "Co", "Co", "Co", "Co", "Co", "Co", "Co", "Co", "Co", "Co", "Co", "Co", "Co", "Co", "Co", "Co", "Co", "Co", "Co", "Co", "Co", "Co", "Co", "Co", "Co", "Co", "Co", "Co", "Co", "Co", "Co", "Co", "Co", "Co", "Co", "Co", "Co", "Co", "Co", "Co", "Co", "Co", "Co", "Zr", "Co", "Co", "Co", "Co", "Co", "Co", "Co", "Co", "Co", "Co", "Co", "Co", "Co", "Co"], "cell": [[3.5138, 5.555806, 0.0], [-7.0276, 5.555806, 0.0], [0.0, 1.111161, 18.178242]], "positions": [[-2.608083, 10.773387, 14.210447], [-0.903912, 6.892213, 14.570793], [-2.619302, 8.606834, 15.166868], [-4.41458, 4.692595, 15.745652], [-6.138506, 6.417867, 16.331203], [-0.887634, 8.048116, 16.820568], [-2.632157, 9.726834, 17.40998], [-4.393402, 5.841763, 17.943123], [-2.63538, 6.411128, 0.340211], [-0.876442, 8.075657, 0.873818], [-2.637143, 9.749731, 1.446362], [-0.875514, 5.835043, 1.934091], [-2.634346, 7.562235, 2.548415], [-0.880149, 9.195692, 3.095718], [-6.150526, 5.325752, 3.634715], [-0.87821, 7.010913, 4.011413], [-2.691951, 7.489382, 13.095831], [-0.812094, 9.18844, 13.09299], [-2.60634, 10.782976, 11.980522], [-0.903482, 6.899513, 11.618854], [-2.617476, 8.611843, 11.026102], [-4.414797, 4.691736, 10.45383], [-2.64072, 6.424416, 9.848686], [-0.888356, 8.057549, 9.365995], [-2.631568, 9.734958, 8.765723], [-4.39132, 5.829036, 8.284645], [-2.633125, 7.558116, 7.652732], [-0.874706, 9.188806, 7.127692], [-6.153529, 5.316156, 6.591602], [-0.865901, 7.004421, 6.211204], [-2.634314, 8.586767, 5.115525], [-4.393648, 4.837405, 5.111809], [0.992753, 5.287588, 14.238667], [-4.408972, 6.986631, 14.658051], [0.918599, 3.078055, 15.183886], [-4.35141, 10.248505, 15.734944], [0.874085, 6.419355, 16.320348], [-4.385034, 8.067717, 16.846862], [0.879364, 4.182869, 17.38375], [2.637595, 5.848844, 17.928586], [-6.155048, 6.419281, 0.32848], [-4.395196, 8.083908, 0.880008], [0.878435, 4.19142, 1.441659], [-4.396103, 5.83797, 1.93602], [0.875409, 2.006953, 2.549975], [-4.393087, 9.195209, 3.095679], [0.875784, 5.32065, 3.629488], [-4.39114, 7.013868, 4.01079], [-6.09436, 7.352828, 13.09399], [-4.462252, 9.23975, 13.090736], [0.990568, 5.293119, 11.950042], [-4.407249, 6.99495, 11.527281], [0.916115, 3.081186, 11.007304], [-4.349339, 10.245303, 10.467407], [-6.138863, 6.426495, 9.855339], [-4.38425, 8.076033, 9.339278], [0.877999, 4.188855, 8.796707], [2.635733, 5.834184, 8.302571], [0.86963, 2.010734, 7.672299], [-4.395691, 9.193311, 7.122791], [0.879924, 5.3106, 6.599608], [-4.402543, 7.008101, 6.210723], [0.874807, 3.029255, 5.108487], [2.631456, 4.836066, 5.108626], [-2.772556, 5.31731, 14.221386], [2.67803, 6.922771, 14.644672], [-2.693973, 3.053713, 15.166681], [-0.893216, 4.740081, 15.733624], [-2.642617, 6.415139, 16.337641], [-0.878834, 2.523346, 16.79348], [-2.64081, 4.172894, 17.38648], [-0.88112, 5.840488, 17.936828], [0.882342, 6.411516, 0.324663], [-0.879769, 2.523029, 0.869035], [-2.636297, 4.190528, 1.443176], [2.633666, 5.836796, 1.932574], [0.877456, 7.560992, 2.546708], [-0.879272, 3.637887, 3.09432], [-2.634509, 5.321356, 3.633124], [-0.883136, 1.456047, 4.011713], [0.876699, 7.352037, 13.095675], [-0.885052, 3.767789, 13.097751], [-2.771044, 5.325275, 11.968046], [2.676591, 6.92756, 11.543877], [-2.69305, 3.058276, 11.023582], [-0.895064, 4.740787, 10.466253], [0.871722, 6.426657, 9.867365], [-0.880117, 2.532261, 9.395504], [-2.640259, 4.182123, 8.790944], [-0.881614, 5.826097, 8.289818], [0.882054, 7.560135, 7.677793], [-0.88267, 3.633569, 7.134188], [-2.635741, 5.317104, 6.591404], [-0.883736, 1.447642, 6.213562], [-2.635991, 3.031559, 5.111552], [-0.876256, 4.833184, 5.114593]]}}, {"cell": "clean Σ5(100) twist boundary", "dft_version": "0.2.0", "k_mesh": [4, 4, 2], "energy_eV": -513145.8008726877, "stress_GPa": [[2.1205, -0.0032, 0.052], [-0.0032, 2.1253, -0.1039], [0.052, -0.1039, 0.7762]], "total_site_moment_bohr_magnetons": 195.7, "start_made_by": "relaxation in the learned potential PET-OMat", "start_angstrom": {"symbols": ["Co", "Co", "Co", "Co", "Co", "Co", "Co", "Co", "Co", "Co", "Co", "Co", "Co", "Co", "Co", "Co", "Co", "Co", "Co", "Co", "Co", "Co", "Co", "Co", "Co", "Co", "Co", "Co", "Co", "Co", "Co", "Co", "Co", "Co", "Co", "Co", "Co", "Co", "Co", "Co", "Co", "Co", "Co", "Co", "Co", "Co", "Co", "Co", "Co", "Co", "Co", "Co", "Co", "Co", "Co", "Co", "Co", "Co", "Co", "Co", "Co", "Co", "Co", "Co", "Co", "Co", "Co", "Co", "Co", "Co", "Co", "Co", "Co", "Co", "Co", "Co", "Co", "Co", "Co", "Co", "Co", "Co", "Co", "Co", "Co", "Co", "Co", "Co", "Co", "Co", "Co", "Co", "Co", "Co", "Co", "Co", "Co", "Co", "Co", "Co"], "cell": [[7.453895, -2.484632, 0.0], [2.484632, 7.453895, 0.0], [0.041411, -0.082821, 18.012229]], "positions": [[7.555285, 2.411191, 14.566749], [2.457577, 2.412761, 14.564645], [2.53662, 4.83325, 14.547994], [4.999454, 2.428413, 14.39701], [7.508661, -0.006897, 14.579157], [8.761604, 3.664341, 16.238944], [3.777966, 3.635213, 16.248772], [6.243269, 1.19243, 16.242713], [1.264661, 1.160509, 16.253542], [1.291151, 3.660859, 16.351185], [2.486001, 7.464932, 0.010518], [7.440442, 0.000803, 0.009139], [7.444361, 2.511895, 0.010707], [2.500426, 2.479785, 0.010321], [2.503322, 4.995065, 0.011922], [1.223394, 1.243916, 1.786878], [1.245772, 3.738006, 1.681547], [8.720062, 3.747938, 1.788441], [3.739682, 3.717143, 1.787354], [6.204811, 1.275381, 1.787699], [2.422438, 2.496818, 3.469056], [2.486878, 4.914631, 3.468794], [2.488417, 7.46432, 3.637353], [7.458682, 0.075435, 3.467399], [7.521989, 2.493816, 3.467871], [2.769241, 5.7717, 12.472725], [7.165768, -0.792041, 12.474829], [6.664953, 2.788164, 12.49148], [8.703415, 1.23207, 12.642464], [3.291428, 2.215989, 12.460317], [6.980185, 1.015601, 10.80053], [1.482067, 2.015431, 10.790702], [8.460918, 2.968712, 10.796761], [2.963584, 3.974241, 10.785932], [7.464391, -2.47404, 10.688289], [8.698516, 1.25148, 9.016727], [3.215246, 2.239615, 9.018106], [2.741839, 5.705359, 9.016538], [7.203685, -0.715155, 9.016925], [6.733015, 2.747258, 9.015323], [2.964139, 3.974005, 7.240367], [4.972838, 2.495453, 7.345698], [6.980726, 1.01503, 7.238804], [1.48323, 2.018467, 7.239891], [8.462793, 2.970995, 7.239546], [7.170519, -0.787765, 5.558189], [6.658802, 2.782363, 5.558451], [8.699477, 1.253781, 5.389892], [3.285895, 2.209428, 5.559846], [2.773953, 5.778308, 5.559375], [2.586021, -0.073441, 14.566749], [7.426841, 4.897393, 14.564645], [5.021252, -0.136013, 14.547994], [2.514822, 7.397676, 14.39701], [5.024029, 4.962367, 14.579157], [3.792341, 1.17971, 16.238944], [6.262598, -1.33405, 16.248772], [3.758637, 6.161694, 16.242713], [6.233924, 3.645141, 16.253542], [6.260415, 6.145491, 16.351185], [4.970633, 2.495669, 0.010518], [4.95581, 4.970066, 0.009139], [2.475097, 0.027263, 0.010707], [7.469689, 4.964416, 0.010321], [4.987954, 0.025801, 0.011922], [6.192657, 3.728548, 1.786878], [6.215035, 6.222638, 1.681547], [3.750799, 1.263307, 1.788441], [6.224313, -1.25212, 1.787354], [3.720179, 6.244645, 1.787699], [7.391701, 4.98145, 3.469056], [4.97151, -0.054632, 3.468794], [4.973049, 2.495057, 3.637353], [4.97405, 5.044698, 3.467399], [2.552725, 0.009185, 3.467871], [5.253872, 0.802436, 12.472725], [4.681136, 4.177223, 12.474829], [1.69569, 0.303532, 12.49148], [3.734152, -1.252562, 12.642464], [8.260691, 4.700621, 12.460317], [4.495553, 5.984865, 10.80053], [6.451331, 4.500063, 10.790702], [3.491655, 0.48408, 10.796761], [5.448216, -0.995022, 10.785932], [4.979759, 2.495223, 10.688289], [3.729253, -1.233151, 9.016727], [8.184509, 4.724247, 9.018106], [5.226471, 0.736095, 9.016538], [4.719053, 4.254109, 9.016925], [1.763752, 0.262626, 9.015323], [5.448771, -0.995259, 7.240367], [7.45747, -2.473811, 7.345698], [4.496095, 5.984294, 7.238804], [6.452494, 4.503098, 7.239891], [3.49353, 0.486364, 7.239546], [4.685887, 4.181498, 5.558189], [1.689539, 0.297731, 5.558451], [3.730213, -1.230851, 5.389892], [8.255159, 4.69406, 5.559846], [5.258585, 0.809045, 5.559375]]}, "relaxed_by_dft_angstrom": {"symbols": ["Co", "Co", "Co", "Co", "Co", "Co", "Co", "Co", "Co", "Co", "Co", "Co", "Co", "Co", "Co", "Co", "Co", "Co", "Co", "Co", "Co", "Co", "Co", "Co", "Co", "Co", "Co", "Co", "Co", "Co", "Co", "Co", "Co", "Co", "Co", "Co", "Co", "Co", "Co", "Co", "Co", "Co", "Co", "Co", "Co", "Co", "Co", "Co", "Co", "Co", "Co", "Co", "Co", "Co", "Co", "Co", "Co", "Co", "Co", "Co", "Co", "Co", "Co", "Co", "Co", "Co", "Co", "Co", "Co", "Co", "Co", "Co", "Co", "Co", "Co", "Co", "Co", "Co", "Co", "Co", "Co", "Co", "Co", "Co", "Co", "Co", "Co", "Co", "Co", "Co", "Co", "Co", "Co", "Co", "Co", "Co", "Co", "Co", "Co", "Co"], "cell": [[7.453895, -2.484632, 0.0], [2.484632, 7.453895, 0.0], [0.041411, -0.082821, 18.012229]], "positions": [[7.574829, 2.418711, 14.557733], [2.432145, 2.408647, 14.555177], [2.541164, 4.8124, 14.54188], [4.997622, 2.438359, 14.390403], [7.501468, 0.018266, 14.568661], [8.760157, 3.667073, 16.238679], [3.775393, 3.638, 16.252567], [6.242209, 1.196888, 16.241998], [1.262055, 1.164891, 16.256473], [1.288668, 3.663792, 16.35432], [2.48478, 7.466717, 0.010639], [7.432556, 0.006865, 0.010212], [7.447611, 2.520779, 0.010316], [2.496038, 2.474037, 0.010935], [2.510206, 4.99364, 0.011153], [1.222444, 1.245851, 1.785334], [1.245297, 3.739597, 1.678866], [8.720533, 3.748169, 1.787261], [3.738557, 3.717602, 1.785328], [6.205424, 1.27712, 1.787202], [2.399749, 2.491655, 3.476951], [2.492056, 4.89271, 3.477289], [2.486952, 7.46588, 3.64385], [7.45224, 0.099365, 3.477366], [7.544876, 2.500732, 3.477572], [2.786984, 5.782823, 12.481741], [7.147217, -0.809918, 12.484297], [6.650999, 2.804309, 12.497594], [8.710272, 1.224636, 12.649071], [3.307243, 2.195138, 12.470813], [6.981502, 1.012804, 10.800795], [1.482753, 2.0117, 10.786907], [8.463848, 2.965188, 10.797476], [2.965526, 3.969527, 10.783001], [7.465246, -2.477787, 10.685154], [8.699212, 1.249433, 9.016606], [3.215365, 2.22967, 9.017033], [2.750897, 5.702629, 9.016929], [7.196454, -0.715217, 9.016311], [6.736006, 2.75362, 9.016092], [2.965117, 3.972084, 7.241911], [4.973826, 2.494118, 7.348379], [6.981194, 1.015268, 7.239984], [1.482923, 2.017292, 7.241917], [8.464552, 2.970443, 7.240043], [7.152775, -0.802818, 5.550295], [6.644372, 2.799658, 5.549956], [8.699845, 1.251672, 5.383395], [3.301175, 2.189917, 5.549879], [2.793218, 5.792469, 5.549673], [2.605566, -0.06592, 14.557733], [7.401409, 4.893279, 14.555177], [5.025795, -0.156864, 14.54188], [2.51299, 7.407622, 14.390403], [5.016837, 4.987529, 14.568661], [3.790894, 1.182442, 16.238679], [6.260024, -1.331263, 16.252567], [3.757577, 6.166151, 16.241998], [6.231318, 3.649522, 16.256473], [6.257931, 6.148423, 16.35432], [4.969412, 2.497453, 0.010639], [4.947925, 4.976129, 0.010212], [2.478348, 0.036147, 0.010316], [7.465301, 4.958669, 0.010935], [4.994838, 0.024376, 0.011153], [6.191707, 3.730483, 1.785334], [6.21456, 6.224229, 1.678866], [3.751269, 1.263538, 1.787261], [6.223189, -1.251661, 1.785328], [3.720792, 6.246383, 1.787202], [7.369012, 4.976286, 3.476951], [4.976688, -0.076554, 3.477289], [4.971583, 2.496616, 3.64385], [4.967609, 5.068629, 3.477366], [2.575613, 0.016101, 3.477572], [5.271616, 0.813559, 12.481741], [4.662586, 4.159346, 12.484297], [1.681735, 0.319677, 12.497594], [3.741009, -1.259995, 12.649071], [8.276506, 4.679769, 12.470813], [4.49687, 5.982068, 10.800795], [6.452016, 4.496331, 10.786907], [3.494584, 0.480557, 10.797476], [5.450158, -0.999736, 10.783001], [4.980614, 2.491477, 10.685154], [3.729948, -1.235199, 9.016606], [8.184628, 4.714302, 9.017033], [5.235528, 0.733366, 9.016929], [4.711823, 4.254047, 9.016311], [1.766742, 0.268989, 9.016092], [5.449749, -0.99718, 7.241911], [7.458458, -2.475146, 7.348379], [4.496562, 5.984532, 7.239984], [6.452186, 4.501924, 7.241917], [3.495288, 0.485811, 7.240043], [4.668143, 4.166445, 5.550295], [1.675108, 0.315026, 5.549956], [3.730581, -1.232959, 5.383395], [8.270438, 4.674549, 5.549879], [5.27785, 0.823206, 5.549673]]}}, {"cell": "Σ5(100) twist boundary with one Zr", "site": "in place of one Co, with the grains slid, 12 neighbours at 2.66–2.79 Å and the next at 3.27, -0.4 µB", "energy_from_the_grain_eV": -1.187, "dft_version": "0.2.0", "k_mesh": [4, 4, 2], "energy_eV": -512209.82809641724, "stress_GPa": [[0.7376, -0.0041, 0.0609], [-0.0041, 0.7431, -0.0956], [0.0609, -0.0956, -1.5264]], "total_site_moment_bohr_magnetons": 192.16, "start_made_by": "relaxation in the learned potential PET-OMat", "start_angstrom": {"symbols": ["Co", "Co", "Co", "Co", "Co", "Co", "Co", "Co", "Co", "Co", "Co", "Co", "Co", "Co", "Co", "Co", "Co", "Co", "Co", "Co", "Co", "Co", "Co", "Co", "Co", "Co", "Co", "Co", "Co", "Co", "Co", "Co", "Co", "Co", "Co", "Co", "Co", "Co", "Co", "Co", "Co", "Co", "Co", "Co", "Co", "Co", "Co", "Co", "Co", "Co", "Co", "Co", "Co", "Co", "Co", "Co", "Co", "Co", "Co", "Co", "Co", "Co", "Co", "Co", "Co", "Co", "Co", "Co", "Co", "Co", "Co", "Co", "Co", "Co", "Co", "Co", "Co", "Co", "Co", "Co", "Co", "Co", "Co", "Co", "Co", "Co", "Co", "Co", "Co", "Co", "Co", "Co", "Co", "Co", "Co", "Co", "Co", "Co", "Co", "Zr"], "cell": [[7.453895, -2.484632, 0.0], [2.484632, 7.453895, 0.0], [0.041411, -0.082821, 18.012229]], "positions": [[7.027872, 2.105888, 14.543368], [1.992384, 2.179349, 14.396196], [2.046944, 4.695062, 14.583329], [4.574747, 2.173526, 14.56577], [6.918921, -0.293825, 14.557834], [8.222837, 3.43187, 16.238981], [3.251003, 3.395915, 16.254666], [5.76246, 0.934542, 16.349065], [0.805833, 0.94363, 16.237955], [0.7902, 3.391799, 16.249994], [1.979645, 7.237932, -0.014433], [6.957783, -0.237458, 0.00819], [6.970846, 2.26763, 0.007947], [1.983285, 2.244309, -0.007828], [1.97958, 4.726598, -0.017135], [0.763019, 1.000544, 1.745865], [0.770524, 3.474841, 1.755601], [8.210586, 3.510841, 1.744735], [3.21265, 3.501592, 1.743329], [5.717595, 1.009172, 1.74312], [1.967803, 2.245516, 3.594652], [2.027129, 4.753545, 3.464283], [2.028502, 7.187496, 3.462104], [6.954094, -0.254338, 3.410909], [7.02521, 2.258333, 3.410563], [3.255992, 5.968621, 12.674045], [7.745831, -0.528855, 12.484625], [7.228385, 3.057539, 12.494956], [9.157555, 1.440607, 12.501158], [3.702334, 2.522047, 12.518272], [7.437706, 1.244635, 10.805883], [2.001946, 2.247244, 10.72567], [8.977006, 3.25397, 10.840457], [3.472551, 4.255115, 10.826973], [7.967756, -2.252826, 10.833638], [9.199686, 1.533657, 9.060443], [3.733649, 2.502921, 9.052637], [3.243493, 5.97456, 9.057417], [7.703257, -0.498311, 9.057812], [7.228597, 3.003362, 9.056694], [3.423571, 4.265659, 7.267715], [5.466106, 2.779542, 7.366906], [7.492562, 1.264637, 7.367657], [1.993029, 2.249619, 7.370571], [8.980681, 3.304871, 7.265496], [7.902057, -0.666025, 5.500045], [7.362877, 3.225134, 5.50023], [8.987166, 1.471579, 5.534855], [3.5363, 2.648878, 5.498074], [3.253733, 5.993859, 5.376371], [2.05968, -0.375512, 14.548331], [6.961582, 4.66354, 14.396224], [4.532569, -0.270995, 14.578341], [2.086765, 7.143456, 14.571237], [4.437029, 4.675089, 14.562664], [3.262342, 0.949142, 16.240514], [5.733588, -1.564376, 16.256209], [3.278106, 5.903901, 16.342784], [5.776736, 3.41973, 16.239354], [5.768323, 5.878319, 16.248656], [4.466817, 2.261104, 0.006955], [4.476086, 4.724233, -0.013273], [2.009245, -0.214366, -0.013115], [6.952663, 4.728913, -0.007765], [4.471545, -0.240287, 0.004513], [5.734882, 3.517994, 1.758359], [5.706891, 5.962076, 1.744195], [3.208929, 1.02872, 1.757001], [5.694034, -1.499555, 1.755484], [3.232746, 5.978312, 1.660656], [6.936686, 4.728998, 3.59525], [4.436107, -0.257883, 3.409849], [4.471811, 2.292828, 3.406844], [4.426529, 4.789441, 3.467493], [1.980224, -0.268101, 3.466317], [5.740468, 0.998853, 12.66028], [5.26277, 4.433094, 12.489449], [2.266306, 0.575009, 12.499534], [4.194097, -1.042755, 12.496629], [8.669846, 5.014226, 12.523468], [4.950184, 6.211217, 10.82591], [6.97084, 4.732244, 10.725803], [4.005199, 0.766404, 10.820047], [5.959767, -0.716603, 10.806871], [5.480362, 2.719078, 10.813318], [4.216004, -0.981441, 9.055977], [8.7339, 4.972769, 9.05757], [5.728321, 1.005419, 9.031662], [5.187651, 4.485644, 9.061175], [2.245072, 0.488099, 9.06052], [5.979837, -0.765232, 7.367788], [8.019535, -2.25262, 7.267973], [4.945872, 6.164548, 7.266778], [6.962711, 4.734671, 7.372057], [3.950715, 0.751978, 7.365441], [5.235575, 4.263496, 5.535549], [2.440897, 0.560344, 5.532042], [4.065197, -1.192486, 5.503711], [8.686101, 5.175889, 5.530894], [5.739746, 1.022931, 5.359746]]}, "relaxed_by_dft_angstrom": {"symbols": ["Co", "Co", "Co", "Co", "Co", "Co", "Co", "Co", "Co", "Co", "Co", "Co", "Co", "Co", "Co", "Co", "Co", "Co", "Co", "Co", "Co", "Co", "Co", "Co", "Co", "Co", "Co", "Co", "Co", "Co", "Co", "Co", "Co", "Co", "Co", "Co", "Co", "Co", "Co", "Co", "Co", "Co", "Co", "Co", "Co", "Co", "Co", "Co", "Co", "Co", "Co", "Co", "Co", "Co", "Co", "Co", "Co", "Co", "Co", "Co", "Co", "Co", "Co", "Co", "Co", "Co", "Co", "Co", "Co", "Co", "Co", "Co", "Co", "Co", "Co", "Co", "Co", "Co", "Co", "Co", "Co", "Co", "Co", "Co", "Co", "Co", "Co", "Co", "Co", "Co", "Co", "Co", "Co", "Co", "Co", "Co", "Co", "Co", "Co", "Zr"], "cell": [[7.453895, -2.484632, 0.0], [2.484632, 7.453895, 0.0], [0.041411, -0.082821, 18.012229]], "positions": [[7.011083, 2.090096, 14.549871], [2.014112, 2.191677, 14.395248], [2.032485, 4.741907, 14.578569], [4.59013, 2.175336, 14.566303], [6.908914, -0.316256, 14.562143], [8.225161, 3.43793, 16.238176], [3.251141, 3.401845, 16.250132], [5.760795, 0.936992, 16.345438], [0.808172, 0.945264, 16.235265], [0.791187, 3.396288, 16.247007], [1.984461, 7.244525, -0.018156], [6.960521, -0.244439, 0.001529], [6.974293, 2.259095, 0.002296], [1.988595, 2.256319, -0.010553], [1.970143, 4.737956, -0.018739], [0.761662, 0.999774, 1.737033], [0.771604, 3.476079, 1.745861], [8.215712, 3.512437, 1.737555], [3.218307, 3.511523, 1.73707], [5.716844, 1.0134, 1.727827], [1.991727, 2.25346, 3.579432], [2.016417, 4.780277, 3.462007], [2.03167, 7.198039, 3.460983], [6.954132, -0.276484, 3.401456], [7.004701, 2.247499, 3.401493], [3.244309, 5.950092, 12.673492], [7.780072, -0.538714, 12.488173], [7.261003, 3.049357, 12.497771], [9.134664, 1.430263, 12.506271], [3.673027, 2.554547, 12.515029], [7.439334, 1.23793, 10.807477], [2.000481, 2.244334, 10.729607], [8.974776, 3.251275, 10.837306], [3.469743, 4.252217, 10.826015], [7.970192, -2.255744, 10.83314], [9.197881, 1.529626, 9.073564], [3.733952, 2.508416, 9.065991], [3.234952, 5.969855, 9.055024], [7.711172, -0.506188, 9.068876], [7.227785, 2.991093, 9.067579], [3.438322, 4.259897, 7.280139], [5.456639, 2.770032, 7.373197], [7.487677, 1.267068, 7.373784], [1.99251, 2.245754, 7.372461], [8.976991, 3.284814, 7.279304], [7.94562, -0.672339, 5.488399], [7.396116, 3.231266, 5.488594], [8.95533, 1.469273, 5.540072], [3.493389, 2.676936, 5.492361], [3.236338, 5.978084, 5.359468], [2.045458, -0.395192, 14.552346], [6.982998, 4.676037, 14.395261], [4.521107, -0.227746, 14.575422], [2.105405, 7.148403, 14.569489], [4.423369, 4.648812, 14.564767], [3.263755, 0.953766, 16.238251], [5.735051, -1.559242, 16.250529], [3.276588, 5.906202, 16.338224], [5.778115, 3.42223, 16.23554], [5.768332, 5.881742, 16.246461], [4.473637, 2.271773, 0.0009], [4.480458, 4.72119, -0.017504], [2.008729, -0.220778, -0.016744], [6.957721, 4.740814, -0.010524], [4.458321, -0.226968, 0.000461], [5.739182, 3.52135, 1.746449], [5.704206, 5.968882, 1.736203], [3.20998, 1.036546, 1.746877], [5.694537, -1.494255, 1.746008], [3.232537, 5.982768, 1.661839], [6.960364, 4.738029, 3.578766], [4.427384, -0.222951, 3.403725], [4.483073, 2.30266, 3.40454], [4.435466, 4.767243, 3.460572], [1.962728, -0.269928, 3.45951], [5.729538, 0.980331, 12.668274], [5.295058, 4.428398, 12.492145], [2.294401, 0.564538, 12.50137], [4.167686, -1.054491, 12.50203], [8.642617, 5.041372, 12.518792], [4.951179, 6.204009, 10.821677], [6.969783, 4.728869, 10.729628], [4.002604, 0.763665, 10.822987], [5.957505, -0.720232, 10.811565], [5.482591, 2.716869, 10.819456], [4.213683, -0.985636, 9.067349], [8.733021, 4.977894, 9.072643], [5.719129, 1.000937, 9.053414], [5.196406, 4.477595, 9.07469], [2.244061, 0.476262, 9.074226], [5.985379, -0.764317, 7.374066], [8.002609, -2.252949, 7.281833], [4.948302, 6.173979, 7.282014], [6.96213, 4.730161, 7.371658], [3.952705, 0.738216, 7.372096], [5.252739, 4.237093, 5.538501], [2.482943, 0.536916, 5.542055], [4.04301, -1.222148, 5.48951], [8.669801, 5.222729, 5.542348], [5.720539, 1.004716, 5.380894]]}}], "run_times": ["r²SCAN equation of state in the DFT code (1 atoms): 20 s on 16 vCPUs (Intel Xeon).", "vibrations with the learned potential PET-OMat (108 atoms): 93 s on 16 vCPUs (AMD EPYC).", "search for sites, and vibrations, with the learned potential PET-OMat, 4 runs (88 to 108 atoms): 133 to 226 s each on 16 vCPUs (AMD EPYC).", "r²SCAN relaxation, 2 runs (108 atoms): 507 to 1,471 s each on 16 vCPUs (AMD EPYC, Intel Xeon).", "search for the boundary's structure with the learned potential PET-OMat, 3 runs (88 to 100 atoms): 51 to 63 s each on 16 vCPUs (AMD EPYC).", "r²SCAN relaxation, 7 runs (88 to 100 atoms): 666 to 4,609 s each on 60 vCPUs (AMD EPYC, Intel Xeon)."]}